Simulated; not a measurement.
{"material": "Sb in hcp Co at 600 K", "family": "solutes at the grain boundaries of liners, plugs and other chip metals", "design": {"metal": "hcp Co", "solute": "Sb", "kelvin": 600}, "subject": "A solute's segregation to high-angle grain boundaries of a metal", "method": "The DFT code: r²SCAN with PAW at 420 eV and Gaussian smearing of 0.2 eV, extrapolated to none, with spin where the host is Co, and a starting spin on solutes that may keep one. One solute lies in a crystal of 96 to 128 atoms, or at one of three high-angle boundaries in a periodic bicrystal of 80 to 112. The learned potential PET-OMat (or PET-MAD, for Ti, and for O and F in Co, Mo and W) picks up to four sites at each, and DFT relaxes them. The boundaries' widths, the harmonic vibrations and the thermal expansion come from such a potential. White and Coghlan's isotherm combines the sites. Each energy is corrected, from DFT's stress, for the strain that the cell would release if the grain could swell or the boundary widen. The boundary's stiffness is the potential's.", "check_against_measurements": {"summary": "No usable free energy of one solute was found measured in any of these metals, so the checks are on others. On fourteen pairs in Cu, Ni, Al, Pt and Nb, the change between two solutes was 0.28 eV off, against 0.46 for predicting no change, and on ten in Fe it was 0.55 against 0.35, mostly since P and S were 1.1 and 0.7 eV too strong, with nearly every large change in the right direction. The measured values were about 0.6 of ours, so the error grows with the strength. Four pairs in hcp metals were checked, which is too few for a verdict. Ca and Y in Mg (−0.37 and −0.25 eV) were near the −0.32 and −0.27 that we derived from single boundaries' profiles (Mouhib 2024, whose own value from the peak is about −0.16, and Robson 2016). Co and Cr in Zr were too strong by 1.2 and 0.5 eV, against tracer diffusion's −0.07 and 0 (Corvalán Moya 2007), and the cause is unchecked. In an as-grown Ru film, which needn't be at equilibrium, one impurity that segregates in our calculation wasn't enriched at the boundaries (Wang and co-workers). Nothing checks the deepest site or the added volume, and the clean boundaries' energies, which the reports print, failed a check against hot metals, by threefold in W and Mo.", "properties": {"free energy of segregation to the boundaries": {"bar": "unchecked", "least_change_taken_as_resolved": "0.7 eV"}}, "failed": {"a clean boundary's energy": "an error in a change of 0.60 in the logarithm, against a bar of 0.30 and 0.50 for predicting no change"}}, "limits": "Three ordered boundaries stand for a polycrystal's. The sites fill independently, so solutes neither attract nor repel one another, beyond their own images 5 to 10 Å away. Whether the solute would dissolve or precipitate isn't tested. A site is set aside if the boundary rebuilds around it and stays so without the solute. In the small cell one grain can slide about 1 Å towards a solute. Such sites are kept, and their number is rough. A solute with no preference comes out near −0.05 eV, since the sites that are counted can make several monolayers. The boundaries in Ti, hcp Co and Au include twins or other boundaries of low energy, since some that are more general rebuild in the potential. r²SCAN in the DFT code gives hcp Co a fault of −75 mJ/m², against a measured 27 (Korner 1983), and magnetises Pd, which is held nonmagnetic here. The causes are unchecked. A solute with spin starts from one state in each cell, and no lower one is sought. In test cells of non-magnetic metals, of which only Cu's had a grain boundary, other starts lowered none by more than 0.13 eV, except Co in Au (0.7 eV). At the twist boundaries of Ti and hcp Co, the k-mesh lacks some of the cell's symmetry along its long axis, which the DFT code may warn of. The effect wasn't measured.", "values": [{"property": "volume that one dissolved atom adds", "value": 9.093, "unit": "Å³"}, {"property": "free energy of segregation to the boundaries", "value": -0.263, "unit": "eV"}, {"property": "segregation energy at the deepest site that was calculated", "value": -0.516, "unit": "eV"}], "free_energy_of_segregation_eV_by_kelvin": {"400": -0.268, "500": -0.264, "600": -0.263, "700": -0.263, "800": -0.264, "900": -0.266}, "report": "Co is hcp here, with a = 2.471 Å, c = 4.017 Å and a bulk modulus of 233 GPa, and is ferromagnetic, with 1.88 µB an atom.\nIn the grain, Sb (in place of one Co, 12 neighbours at 2.56–2.57 Å and the next at 3.50) changes the volume by +9.09 Å³, or +86% of one Co atom's. The learned potential PET-OMat relaxed that cell, and r²SCAN relaxed it further.\nThe energy to move one Sb from the grain to each site, without vibrations, so that a negative one attracts it. The learned potential PET-OMat picked and first relaxed these sites, and r²SCAN in the DFT code relaxed them further wherever its forces asked for that. A site's number names a place in that clean boundary, and is the same for every solute in this metal. Its count can take in other sites that are nearly alike.\n  (11-22) twin, clean 0.46 J/m² at 0 K:\n    -0.33 eV, counted as 9.9 sites/nm² (in place of one Co, 0.0 Å from site 3, with like sites only 2.48 Å apart, 12 neighbours at 2.57–2.65 Å and the next at 3.44)\n    -0.25 eV, counted as 19.8 sites/nm² (in place of one Co, 0.1 Å from site 1, with like sites only 2.31 Å apart, 11 neighbours at 2.47–2.64 Å and the next at 3.31)\n    -0.02 eV, counted as 19.8 sites/nm² (in place of one Co, 0.0 Å from site 2, with like sites only 2.46 Å apart, 12 neighbours at 2.53–2.63 Å and the next at 3.45)\n    Sites set aside, since the metal stayed rebuilt in the potential once the solute was gone: 2.\n  (10-13) twin, clean 0.31 J/m² at 0 K:\n    -0.52 eV, counted as 5.3 sites/nm² (in place of one Co, 0.0 Å from site 4, with like sites only 2.47 Å apart, 12 neighbours at 2.57–2.64 Å and the next at 3.51)\n    -0.16 eV, counted as 10.7 sites/nm² (in place of one Co, 0.1 Å from site 1, with like sites only 2.33 Å apart, 11 neighbours at 2.46–2.59 Å and the next at 3.37)\n    -0.09 eV, counted as 21.4 sites/nm² (in place of one Co, 0.0 Å from site 2, with like sites only 2.47 Å apart, 12 neighbours at 2.53–2.68 Å and the next at 3.45)\n  Σ7(0001) twist, clean 0.39 J/m² at 0 K:\n    -0.01 eV, counted as 16.2 sites/nm² (in place of one Co, 0.4 Å from site 1, with like sites only 2.26 Å apart, 10 neighbours at 2.42–2.57 Å and the next at 3.32)\n    +0.12 eV, counted as 16.2 sites/nm² (in place of one Co, 0.2 Å from site 2, with like sites only 2.35 Å apart, 13 neighbours at 2.44–3.14 Å and the next at 3.44)\n    +0.14 eV, counted as 5.4 sites/nm² (in place of one Co, 0.0 Å from site 3, 12 neighbours at 2.49–2.61 Å and the next at 3.46)\nTo the three boundaries together, at 600 K and a quarter of a monolayer, the free energy of segregation is -0.26 eV. It would be -0.27 without the vibrations and thermal expansion, which are the learned potential's, on the structures that it relaxed.\nThe isotherm gives every solute a lone atom's energy, even on neighbouring sites. If only every second one could fill where like sites are marked as close, and no site but those listed, the free energy would be -0.21 eV.", "cells": [{"cell": "clean grain", "dft_version": "0.2.0", "k_mesh": [7, 7, 5], "energy_eV": -492626.2541884353, "stress_GPa": [[-0.0817, 0.0, -0.0], [0.0, -0.0817, -0.0], [-0.0, -0.0, -0.3744]], "total_site_moment_bohr_magnetons": 180.86, "start_made_by": "the ideal lattice", "start_angstrom": {"symbols": ["Co", "Co", "Co", "Co", "Co", "Co", "Co", "Co", "Co", "Co", "Co", "Co", "Co", "Co", "Co", "Co", "Co", "Co", "Co", "Co", "Co", "Co", "Co", "Co", "Co", "Co", "Co", "Co", "Co", "Co", "Co", "Co", "Co", "Co", "Co", "Co", "Co", "Co", "Co", "Co", "Co", "Co", "Co", "Co", "Co", "Co", "Co", "Co", "Co", "Co", "Co", "Co", "Co", "Co", "Co", "Co", "Co", "Co", "Co", "Co", "Co", "Co", "Co", "Co", "Co", "Co", "Co", "Co", "Co", "Co", "Co", "Co", "Co", "Co", "Co", "Co", "Co", "Co", "Co", "Co", "Co", "Co", "Co", "Co", "Co", "Co", "Co", "Co", "Co", "Co", "Co", "Co", "Co", "Co", "Co", "Co"], "cell": [[9.8848, 0.0, 0.0], [-4.9424, 8.560488, 0.0], [0.0, 0.0, 12.0507]], "positions": [[0.0, 0.0, 0.0], [0.0, 1.426748, 2.00845], [0.0, 0.0, 4.0169], [0.0, 1.426748, 6.02535], [0.0, 0.0, 8.0338], [0.0, 1.426748, 10.04225], [-1.2356, 2.140122, 0.0], [-1.2356, 3.56687, 2.00845], [-1.2356, 2.140122, 4.0169], [-1.2356, 3.56687, 6.02535], [-1.2356, 2.140122, 8.0338], [-1.2356, 3.56687, 10.04225], [-2.4712, 4.280244, 0.0], [-2.4712, 5.706992, 2.00845], [-2.4712, 4.280244, 4.0169], [-2.4712, 5.706992, 6.02535], [-2.4712, 4.280244, 8.0338], [-2.4712, 5.706992, 10.04225], [-3.7068, 6.420366, 0.0], [-3.7068, 7.847114, 2.00845], [-3.7068, 6.420366, 4.0169], [-3.7068, 7.847114, 6.02535], [-3.7068, 6.420366, 8.0338], [-3.7068, 7.847114, 10.04225], [2.4712, 0.0, 0.0], [2.4712, 1.426748, 2.00845], [2.4712, 0.0, 4.0169], [2.4712, 1.426748, 6.02535], [2.4712, 0.0, 8.0338], [2.4712, 1.426748, 10.04225], [1.2356, 2.140122, 0.0], [1.2356, 3.56687, 2.00845], [1.2356, 2.140122, 4.0169], [1.2356, 3.56687, 6.02535], [1.2356, 2.140122, 8.0338], [1.2356, 3.56687, 10.04225], [0.0, 4.280244, 0.0], [0.0, 5.706992, 2.00845], [0.0, 4.280244, 4.0169], [0.0, 5.706992, 6.02535], [0.0, 4.280244, 8.0338], [0.0, 5.706992, 10.04225], [-1.2356, 6.420366, 0.0], [-1.2356, 7.847114, 2.00845], [-1.2356, 6.420366, 4.0169], [-1.2356, 7.847114, 6.02535], [-1.2356, 6.420366, 8.0338], [-1.2356, 7.847114, 10.04225], [4.9424, 0.0, 0.0], [4.9424, 1.426748, 2.00845], [4.9424, 0.0, 4.0169], [4.9424, 1.426748, 6.02535], [4.9424, 0.0, 8.0338], [4.9424, 1.426748, 10.04225], [3.7068, 2.140122, 0.0], [3.7068, 3.56687, 2.00845], [3.7068, 2.140122, 4.0169], [3.7068, 3.56687, 6.02535], [3.7068, 2.140122, 8.0338], [3.7068, 3.56687, 10.04225], [2.4712, 4.280244, 0.0], [2.4712, 5.706992, 2.00845], [2.4712, 4.280244, 4.0169], [2.4712, 5.706992, 6.02535], [2.4712, 4.280244, 8.0338], [2.4712, 5.706992, 10.04225], [1.2356, 6.420366, 0.0], [1.2356, 7.847114, 2.00845], [1.2356, 6.420366, 4.0169], [1.2356, 7.847114, 6.02535], [1.2356, 6.420366, 8.0338], [1.2356, 7.847114, 10.04225], [7.4136, 0.0, 0.0], [7.4136, 1.426748, 2.00845], [7.4136, 0.0, 4.0169], [7.4136, 1.426748, 6.02535], [7.4136, 0.0, 8.0338], [7.4136, 1.426748, 10.04225], [6.178, 2.140122, 0.0], [6.178, 3.56687, 2.00845], [6.178, 2.140122, 4.0169], [6.178, 3.56687, 6.02535], [6.178, 2.140122, 8.0338], [6.178, 3.56687, 10.04225], [4.9424, 4.280244, 0.0], [4.9424, 5.706992, 2.00845], [4.9424, 4.280244, 4.0169], [4.9424, 5.706992, 6.02535], [4.9424, 4.280244, 8.0338], [4.9424, 5.706992, 10.04225], [3.7068, 6.420366, 0.0], [3.7068, 7.847114, 2.00845], [3.7068, 6.420366, 4.0169], [3.7068, 7.847114, 6.02535], [3.7068, 6.420366, 8.0338], [3.7068, 7.847114, 10.04225]]}, "relaxed_by_dft_angstrom": {"symbols": ["Co", "Co", "Co", "Co", "Co", "Co", "Co", "Co", "Co", "Co", "Co", "Co", "Co", "Co", "Co", "Co", "Co", "Co", "Co", "Co", "Co", "Co", "Co", "Co", "Co", "Co", "Co", "Co", "Co", "Co", "Co", "Co", "Co", "Co", "Co", "Co", "Co", "Co", "Co", "Co", "Co", "Co", "Co", "Co", "Co", "Co", "Co", "Co", "Co", "Co", "Co", "Co", "Co", "Co", "Co", "Co", "Co", "Co", "Co", "Co", "Co", "Co", "Co", "Co", "Co", "Co", "Co", "Co", "Co", "Co", "Co", "Co", "Co", "Co", "Co", "Co", "Co", "Co", "Co", "Co", "Co", "Co", "Co", "Co", "Co", "Co", "Co", "Co", "Co", "Co", "Co", "Co", "Co", "Co", "Co", "Co"], "cell": [[9.8848, 0.0, 0.0], [-4.9424, 8.560488, 0.0], [0.0, 0.0, 12.0507]], "positions": [[-0.0, 0.0, -0.0], [-0.0, 1.426748, 2.00845], [-0.0, 0.0, 4.0169], [-0.0, 1.426748, 6.02535], [-0.0, 0.0, 8.0338], [-0.0, 1.426748, 10.04225], [-1.2356, 2.140122, -0.0], [-1.2356, 3.56687, 2.00845], [-1.2356, 2.140122, 4.0169], [-1.2356, 3.56687, 6.02535], [-1.2356, 2.140122, 8.0338], [-1.2356, 3.56687, 10.04225], [-2.4712, 4.280244, -0.0], [-2.4712, 5.706992, 2.00845], [-2.4712, 4.280244, 4.0169], [-2.4712, 5.706992, 6.02535], [-2.4712, 4.280244, 8.0338], [-2.4712, 5.706992, 10.04225], [-3.7068, 6.420366, -0.0], [-3.7068, 7.847114, 2.00845], [-3.7068, 6.420366, 4.0169], [-3.7068, 7.847114, 6.02535], [-3.7068, 6.420366, 8.0338], [-3.7068, 7.847114, 10.04225], [2.4712, 0.0, -0.0], [2.4712, 1.426748, 2.00845], [2.4712, 0.0, 4.0169], [2.4712, 1.426748, 6.02535], [2.4712, 0.0, 8.0338], [2.4712, 1.426748, 10.04225], [1.2356, 2.140122, -0.0], [1.2356, 3.56687, 2.00845], [1.2356, 2.140122, 4.0169], [1.2356, 3.56687, 6.02535], [1.2356, 2.140122, 8.0338], [1.2356, 3.56687, 10.04225], [-0.0, 4.280244, -0.0], [-0.0, 5.706992, 2.00845], [-0.0, 4.280244, 4.0169], [-0.0, 5.706992, 6.02535], [-0.0, 4.280244, 8.0338], [-0.0, 5.706992, 10.04225], [-1.2356, 6.420366, -0.0], [-1.2356, 7.847114, 2.00845], [-1.2356, 6.420366, 4.0169], [-1.2356, 7.847114, 6.02535], [-1.2356, 6.420366, 8.0338], [-1.2356, 7.847114, 10.04225], [4.9424, 0.0, -0.0], [4.9424, 1.426748, 2.00845], [4.9424, 0.0, 4.0169], [4.9424, 1.426748, 6.02535], [4.9424, 0.0, 8.0338], [4.9424, 1.426748, 10.04225], [3.7068, 2.140122, -0.0], [3.7068, 3.56687, 2.00845], [3.7068, 2.140122, 4.0169], [3.7068, 3.56687, 6.02535], [3.7068, 2.140122, 8.0338], [3.7068, 3.56687, 10.04225], [2.4712, 4.280244, -0.0], [2.4712, 5.706992, 2.00845], [2.4712, 4.280244, 4.0169], [2.4712, 5.706992, 6.02535], [2.4712, 4.280244, 8.0338], [2.4712, 5.706992, 10.04225], [1.2356, 6.420366, -0.0], [1.2356, 7.847114, 2.00845], [1.2356, 6.420366, 4.0169], [1.2356, 7.847114, 6.02535], [1.2356, 6.420366, 8.0338], [1.2356, 7.847114, 10.04225], [7.4136, 0.0, -0.0], [7.4136, 1.426748, 2.00845], [7.4136, 0.0, 4.0169], [7.4136, 1.426748, 6.02535], [7.4136, 0.0, 8.0338], [7.4136, 1.426748, 10.04225], [6.178, 2.140122, -0.0], [6.178, 3.56687, 2.00845], [6.178, 2.140122, 4.0169], [6.178, 3.56687, 6.02535], [6.178, 2.140122, 8.0338], [6.178, 3.56687, 10.04225], [4.9424, 4.280244, -0.0], [4.9424, 5.706992, 2.00845], [4.9424, 4.280244, 4.0169], [4.9424, 5.706992, 6.02535], [4.9424, 4.280244, 8.0338], [4.9424, 5.706992, 10.04225], [3.7068, 6.420366, -0.0], [3.7068, 7.847114, 2.00845], [3.7068, 6.420366, 4.0169], [3.7068, 7.847114, 6.02535], [3.7068, 6.420366, 8.0338], [3.7068, 7.847114, 10.04225]]}}, {"cell": "grain with one Sb", "site": "in place of one Co, 12 neighbours at 2.56–2.57 Å and the next at 3.50", "energy_from_the_grain_eV": 0.0, "dft_version": "0.2.0", "k_mesh": [7, 7, 5], "energy_eV": -493992.70126616035, "stress_GPa": [[-2.1656, -0.0, -0.0], [-0.0, -2.1656, -0.0], [-0.0, -0.0, -2.4293]], "total_site_moment_bohr_magnetons": 177.71, "start_made_by": "relaxation in the learned potential PET-OMat", "start_angstrom": {"symbols": ["Sb", "Co", "Co", "Co", "Co", "Co", "Co", "Co", "Co", "Co", "Co", "Co", "Co", "Co", "Co", "Co", "Co", "Co", "Co", "Co", "Co", "Co", "Co", "Co", "Co", "Co", "Co", "Co", "Co", "Co", "Co", "Co", "Co", "Co", "Co", "Co", "Co", "Co", "Co", "Co", "Co", "Co", "Co", "Co", "Co", "Co", "Co", "Co", "Co", "Co", "Co", "Co", "Co", "Co", "Co", "Co", "Co", "Co", "Co", "Co", "Co", "Co", "Co", "Co", "Co", "Co", "Co", "Co", "Co", "Co", "Co", "Co", "Co", "Co", "Co", "Co", "Co", "Co", "Co", "Co", "Co", "Co", "Co", "Co", "Co", "Co", "Co", "Co", "Co", "Co", "Co", "Co", "Co", "Co", "Co", "Co"], "cell": [[9.8848, 0.0, 0.0], [-4.9424, 8.560488, 0.0], [0.0, 0.0, 12.0507]], "positions": [[0.000944, 0.003896, 0.004883], [0.000944, 1.481443, 2.108184], [0.000944, 0.003896, 4.038085], [0.000944, 1.43372, 6.030233], [0.000944, 0.003896, 8.022381], [0.000944, 1.481443, 9.952282], [-1.278051, 2.218857, 0.004883], [-1.235986, 3.579769, 2.024201], [-1.243332, 2.150177, 4.038337], [-1.233869, 3.575881, 6.030233], [-1.243332, 2.150177, 8.022129], [-1.235986, 3.579769, 10.036266], [-2.464862, 4.287255, 0.004883], [-2.463124, 5.705235, 2.024201], [-2.471753, 4.283276, 4.027113], [-2.465433, 5.709013, 6.030233], [-2.471753, 4.283276, 8.033353], [-2.463124, 5.705235, 10.036266], [-3.662742, 6.349262, 0.004883], [-3.661863, 7.825611, 2.108184], [-3.704861, 6.413669, 4.038337], [-3.703192, 7.849473, 6.030233], [-3.704861, 6.413669, 8.022129], [-3.661863, 7.825611, 9.952282], [2.558654, 0.004059, 0.004883], [2.47579, 1.432749, 2.016813], [2.481816, 0.008331, 4.038337], [2.47584, 1.432778, 6.030233], [2.481816, 0.008331, 8.022129], [2.47579, 1.432749, 10.043653], [1.279939, 2.218857, 0.004883], [1.237874, 3.579769, 2.024201], [1.245221, 2.150177, 4.038337], [1.235757, 3.575881, 6.030233], [1.245221, 2.150177, 8.022129], [1.237874, 3.579769, 10.036266], [0.000944, 4.290685, 0.004883], [0.000944, 5.710888, 2.016625], [0.000944, 4.284881, 4.02489], [0.000944, 5.710888, 6.030233], [0.000944, 4.284881, 8.035576], [0.000944, 5.710888, 10.043842], [-1.228988, 6.42099, 0.004883], [-1.226195, 7.847661, 2.024201], [-1.234015, 6.423892, 4.02489], [-1.23062, 7.847771, 6.030233], [-1.234015, 6.423892, 8.035576], [-1.226195, 7.847661, 10.036266], [4.943344, -0.002332, 0.004883], [4.943344, 1.428065, 2.013829], [4.943344, 0.005626, 4.027113], [4.943344, 1.431748, 6.030233], [4.943344, 0.005626, 8.033353], [4.943344, 1.428065, 10.046638], [3.714523, 2.147932, 0.004883], [3.70551, 3.572056, 2.013829], [3.709519, 2.145043, 4.019561], [3.7087, 3.570214, 6.030233], [3.709519, 2.145043, 8.040905], [3.70551, 3.572056, 10.046638], [2.46675, 4.287255, 0.004883], [2.465013, 5.705235, 2.024201], [2.473642, 4.283276, 4.027113], [2.467321, 5.709013, 6.030233], [2.473642, 4.283276, 8.033353], [2.465013, 5.705235, 10.036266], [1.230877, 6.42099, 0.004883], [1.228083, 7.847661, 2.024201], [1.235903, 6.423892, 4.02489], [1.232508, 7.847771, 6.030233], [1.235903, 6.423892, 8.035576], [1.228083, 7.847661, 10.036266], [7.328035, 0.004059, 0.004883], [7.410899, 1.432749, 2.016813], [7.404873, 0.008331, 4.038337], [7.410848, 1.432778, 6.030233], [7.404873, 0.008331, 8.022129], [7.410899, 1.432749, 10.043653], [6.172165, 2.147932, 0.004883], [6.181178, 3.572056, 2.013829], [6.17717, 2.145043, 4.019561], [6.177988, 3.570214, 6.030233], [6.17717, 2.145043, 8.040905], [6.181178, 3.572056, 10.046638], [4.943344, 4.276313, 0.004883], [4.943344, 5.706679, 2.016813], [4.943344, 4.282091, 4.019561], [4.943344, 5.70662, 6.030233], [4.943344, 4.282091, 8.040905], [4.943344, 5.706679, 10.043653], [3.66463, 6.349262, 0.004883], [3.663751, 7.825611, 2.108184], [3.706749, 6.413669, 4.038337], [3.705081, 7.849473, 6.030233], [3.706749, 6.413669, 8.022129], [3.663751, 7.825611, 9.952282]]}, "relaxed_by_dft_angstrom": {"symbols": ["Sb", "Co", "Co", "Co", "Co", "Co", "Co", "Co", "Co", "Co", "Co", "Co", "Co", "Co", "Co", "Co", "Co", "Co", "Co", "Co", "Co", "Co", "Co", "Co", "Co", "Co", "Co", "Co", "Co", "Co", "Co", "Co", "Co", "Co", "Co", "Co", "Co", "Co", "Co", "Co", "Co", "Co", "Co", "Co", "Co", "Co", "Co", "Co", "Co", "Co", "Co", "Co", "Co", "Co", "Co", "Co", "Co", "Co", "Co", "Co", "Co", "Co", "Co", "Co", "Co", "Co", "Co", "Co", "Co", "Co", "Co", "Co", "Co", "Co", "Co", "Co", "Co", "Co", "Co", "Co", "Co", "Co", "Co", "Co", "Co", "Co", "Co", "Co", "Co", "Co", "Co", "Co", "Co", "Co", "Co", "Co"], "cell": [[9.8848, 0.0, 0.0], [-4.9424, 8.560488, 0.0], [0.0, 0.0, 12.0507]], "positions": [[0.000944, 0.003896, 0.004883], [0.000944, 1.474185, 2.118191], [0.000944, 0.003896, 4.052585], [0.000944, 1.441507, 6.030233], [0.000944, 0.003896, 8.007881], [0.000944, 1.474185, 9.942275], [-1.27537, 2.220126, 0.004883], [-1.235838, 3.58406, 2.020318], [-1.243942, 2.151451, 4.033679], [-1.233299, 3.578251, 6.030233], [-1.243942, 2.151451, 8.026787], [-1.235838, 3.58406, 10.040148], [-2.468935, 4.284903, 0.004883], [-2.459334, 5.703218, 2.020318], [-2.472646, 4.282761, 4.027776], [-2.463095, 5.708321, 6.030233], [-2.472646, 4.282761, 8.03269], [-2.459334, 5.703218, 10.040148], [-3.660302, 6.350949, 0.004883], [-3.668149, 7.82924, 2.118191], [-3.704062, 6.412504, 4.033679], [-3.696449, 7.845579, 6.030233], [-3.704062, 6.412504, 8.026787], [-3.668149, 7.82924, 9.942275], [2.558412, 0.001102, 0.004883], [2.47787, 1.43395, 2.014456], [2.483224, 0.008222, 4.033679], [2.475011, 1.432299, 6.030233], [2.483224, 0.008222, 8.026787], [2.47787, 1.43395, 10.046011], [1.277259, 2.220126, 0.004883], [1.237726, 3.58406, 2.020318], [1.24583, 2.151451, 4.033679], [1.235187, 3.578251, 6.030233], [1.24583, 2.151451, 8.026787], [1.237726, 3.58406, 10.040148], [0.000944, 4.30799, 0.004883], [0.000944, 5.710888, 2.02961], [0.000944, 4.284337, 4.030753], [0.000944, 5.710888, 6.030233], [0.000944, 4.284337, 8.029713], [0.000944, 5.710888, 10.030857], [-1.214002, 6.412338, 0.004883], [-1.222553, 7.845387, 2.020318], [-1.234485, 6.424164, 4.030753], [-1.228852, 7.846092, 6.030233], [-1.234485, 6.424164, 8.029713], [-1.222553, 7.845387, 10.040148], [4.943344, 0.002371, 0.004883], [4.943344, 1.428951, 2.01507], [4.943344, 0.006656, 4.027776], [4.943344, 1.42964, 6.030233], [4.943344, 0.006656, 8.03269], [4.943344, 1.428951, 10.045396], [3.718464, 2.150208, 0.004883], [3.706278, 3.571613, 2.01507], [3.710096, 2.145376, 4.017492], [3.706875, 3.571268, 6.030233], [3.710096, 2.145376, 8.042975], [3.706278, 3.571613, 10.045396], [2.470823, 4.284903, 0.004883], [2.461223, 5.703218, 2.020318], [2.474534, 4.282761, 4.027776], [2.464983, 5.708321, 6.030233], [2.474534, 4.282761, 8.03269], [2.461223, 5.703218, 10.040148], [1.21589, 6.412338, 0.004883], [1.224441, 7.845387, 2.020318], [1.236374, 6.424164, 4.030753], [1.230741, 7.846092, 6.030233], [1.236374, 6.424164, 8.029713], [1.224441, 7.845387, 10.040148], [7.328276, 0.001102, 0.004883], [7.408818, 1.43395, 2.014456], [7.403464, 0.008222, 4.033679], [7.411678, 1.432299, 6.030233], [7.403464, 0.008222, 8.026787], [7.408818, 1.43395, 10.046011], [6.168224, 2.150208, 0.004883], [6.18041, 3.571613, 2.01507], [6.176592, 2.145376, 4.017492], [6.179814, 3.571268, 6.030233], [6.176592, 2.145376, 8.042975], [6.18041, 3.571613, 10.045396], [4.943344, 4.271762, 0.004883], [4.943344, 5.704277, 2.014456], [4.943344, 4.281424, 4.017492], [4.943344, 5.707579, 6.030233], [4.943344, 4.281424, 8.042975], [4.943344, 5.704277, 10.046011], [3.662191, 6.350949, 0.004883], [3.670037, 7.82924, 2.118191], [3.70595, 6.412504, 4.033679], [3.698337, 7.845579, 6.030233], [3.70595, 6.412504, 8.026787], [3.670037, 7.82924, 9.942275]]}}, {"cell": "clean (11-22) twin boundary", "dft_version": "0.2.0", "k_mesh": [5, 5, 2], "energy_eV": -410519.5424346271, "stress_GPa": [[1.3604, -0.0, -0.0], [-0.0, 0.4799, -0.1752], [-0.0, -0.1752, 0.0908]], "total_site_moment_bohr_magnetons": 152.52, "start_made_by": "relaxation in the learned potential PET-OMat", "start_angstrom": {"symbols": ["Co", "Co", "Co", "Co", "Co", "Co", "Co", "Co", "Co", "Co", "Co", "Co", "Co", "Co", "Co", "Co", "Co", "Co", "Co", "Co", "Co", "Co", "Co", "Co", "Co", "Co", "Co", "Co", "Co", "Co", "Co", "Co", "Co", "Co", "Co", "Co", "Co", "Co", "Co", "Co", "Co", "Co", "Co", "Co", "Co", "Co", "Co", "Co", "Co", "Co", "Co", "Co", "Co", "Co", "Co", "Co", "Co", "Co", "Co", "Co", "Co", "Co", "Co", "Co", "Co", "Co", "Co", "Co", "Co", "Co", "Co", "Co", "Co", "Co", "Co", "Co", "Co", "Co", "Co", "Co"], "cell": [[4.280244, 4.716176, -0.0], [-4.280244, 4.716176, -0.0], [0.0, 0.786029, 21.322806]], "positions": [[0.723944, 2.575243, 16.57412], [1.429356, 4.933331, 16.57412], [-1.423323, 6.639956, 17.659697], [-0.703622, 8.998044, 17.659697], [-3.556902, 5.983425, 18.693677], [1.429957, 3.625337, 18.693677], [2.86173, 5.321001, 19.757704], [-0.70843, 7.679089, 19.757704], [0.722395, 4.665199, 20.803039], [-2.849339, 7.023287, 20.803039], [2.862517, 3.218918, 0.538792], [-0.709217, 5.577006, 0.538792], [0.721608, 2.563116, 1.584127], [-2.848552, 4.921204, 1.584127], [-1.41678, 6.616868, 2.648154], [3.570079, 4.25878, 2.648154], [0.716799, 1.244161, 3.682134], [1.4365, 3.602249, 3.682134], [-1.416178, 5.308874, 4.767712], [-0.710766, 7.666962, 4.767712], [3.580911, 5.60091, 15.579038], [-1.427612, 7.958998, 15.579038], [0.703545, 3.863299, 14.423604], [-2.830489, 6.221387, 14.423604], [-1.425213, 7.945922, 13.262714], [-0.701731, 5.587834, 13.262714], [0.724181, 2.568097, 12.275909], [1.429119, 4.926185, 12.275909], [-1.421159, 6.626844, 11.177672], [-0.705785, 8.984932, 11.177672], [0.718963, 1.257273, 10.164159], [1.434337, 3.615361, 10.164159], [-1.415941, 5.31602, 9.065922], [-0.711003, 7.674108, 9.065922], [0.714909, 4.65437, 8.079118], [1.438391, 2.296283, 8.079118], [2.843667, 4.020818, 6.918227], [-0.690367, 6.378906, 6.918227], [1.440789, 2.283207, 5.762793], [-3.567734, 4.641295, 5.762793], [0.723944, 7.291419, 16.57412], [-2.850888, 4.933331, 16.57412], [2.856921, 6.639956, 17.659697], [-0.703622, 4.281868, 17.659697], [0.723342, 5.983425, 18.693677], [1.429957, 8.341513, 18.693677], [-1.418514, 5.321001, 19.757704], [-0.70843, 2.962913, 19.757704], [0.722395, 9.381375, 20.803039], [1.430905, 7.023287, 20.803039], [-1.417727, 3.218918, 0.538792], [-0.709217, 0.86083, 0.538792], [0.721608, 7.279292, 1.584127], [1.431692, 4.921204, 1.584127], [-1.41678, 1.900692, 2.648154], [-0.710165, 4.25878, 2.648154], [0.716799, 5.960337, 3.682134], [-2.843743, 3.602249, 3.682134], [2.864065, 5.308874, 4.767712], [-0.710766, 2.950786, 4.767712], [-0.699333, 5.60091, 15.579038], [-1.427612, 3.242822, 15.579038], [0.703545, 8.579475, 14.423604], [1.449755, 6.221387, 14.423604], [-1.425213, 3.229747, 13.262714], [3.578513, 5.587834, 13.262714], [0.724181, 7.284273, 12.275909], [-2.851125, 4.926185, 12.275909], [2.859085, 6.626844, 11.177672], [-0.705785, 4.268756, 11.177672], [0.718963, 5.973449, 10.164159], [-2.845907, 3.615361, 10.164159], [2.864303, 5.31602, 9.065922], [-0.711003, 2.957932, 9.065922], [-3.565335, 4.65437, 8.079118], [1.438391, 7.012458, 8.079118], [-1.436577, 4.020818, 6.918227], [-0.690367, 1.66273, 6.918227], [1.440789, 6.999383, 5.762793], [0.71251, 4.641295, 5.762793]]}, "relaxed_by_dft_angstrom": {"symbols": ["Co", "Co", "Co", "Co", "Co", "Co", "Co", "Co", "Co", "Co", "Co", "Co", "Co", "Co", "Co", "Co", "Co", "Co", "Co", "Co", "Co", "Co", "Co", "Co", "Co", "Co", "Co", "Co", "Co", "Co", "Co", "Co", "Co", "Co", "Co", "Co", "Co", "Co", "Co", "Co", "Co", "Co", "Co", "Co", "Co", "Co", "Co", "Co", "Co", "Co", "Co", "Co", "Co", "Co", "Co", "Co", "Co", "Co", "Co", "Co", "Co", "Co", "Co", "Co", "Co", "Co", "Co", "Co", "Co", "Co", "Co", "Co", "Co", "Co", "Co", "Co", "Co", "Co", "Co", "Co"], "cell": [[4.280244, 4.716176, 0.0], [-4.280244, 4.716176, 0.0], [0.0, 0.786029, 21.322806]], "positions": [[0.732962, 2.529974, 16.562484], [1.420337, 4.888062, 16.562484], [-1.426936, 6.599823, 17.658093], [-0.700009, 8.957911, 17.658093], [-3.56011, 5.962594, 18.68955], [1.433165, 3.604506, 18.68955], [2.861705, 5.31477, 19.758347], [-0.708406, 7.672858, 19.758347], [0.724321, 4.660887, 20.80102], [-2.851266, 7.018975, 20.80102], [2.864443, 3.22323, 0.540811], [-0.711144, 5.581318, 0.540811], [0.721583, 2.569347, 1.583484], [-2.848528, 4.927435, 1.583484], [-1.419988, 6.637699, 2.652281], [3.573287, 4.279611, 2.652281], [0.713186, 1.284294, 3.683738], [1.440113, 3.642382, 3.683738], [-1.40716, 5.354143, 4.779347], [-0.719785, 7.712231, 4.779347], [3.563577, 5.572901, 15.574572], [-1.410278, 7.930989, 15.574572], [0.697778, 3.814383, 14.421093], [-2.824722, 6.172471, 14.421093], [-1.410593, 7.943969, 13.262418], [-0.716351, 5.585881, 13.262418], [0.733114, 2.537089, 12.284213], [1.420186, 4.895177, 12.284213], [-1.429402, 6.611504, 11.176826], [-0.697543, 8.969592, 11.176826], [0.71072, 1.272613, 10.165005], [1.442579, 3.630701, 10.165005], [-1.407008, 5.347028, 9.057618], [-0.719936, 7.705116, 9.057618], [0.729529, 4.656324, 8.079413], [1.423771, 2.298236, 8.079413], [2.8379, 4.069734, 6.920738], [-0.6846, 6.427822, 6.920738], [1.423455, 2.311216, 5.76726], [-3.5504, 4.669304, 5.76726], [0.732962, 7.24615, 16.562484], [-2.859907, 4.888062, 16.562484], [2.853308, 6.599823, 17.658093], [-0.700009, 4.241735, 17.658093], [0.720134, 5.962594, 18.68955], [1.433165, 8.320682, 18.68955], [-1.418539, 5.31477, 19.758347], [-0.708406, 2.956682, 19.758347], [0.724321, 9.377063, 20.80102], [1.428978, 7.018975, 20.80102], [-1.415801, 3.22323, 0.540811], [-0.711144, 0.865142, 0.540811], [0.721583, 7.285523, 1.583484], [1.431716, 4.927435, 1.583484], [-1.419988, 1.921523, 2.652281], [-0.706957, 4.279611, 2.652281], [0.713186, 6.00047, 3.683738], [-2.840131, 3.642382, 3.683738], [2.873084, 5.354143, 4.779347], [-0.719785, 2.996055, 4.779347], [-0.716667, 5.572901, 15.574572], [-1.410278, 3.214813, 15.574572], [0.697778, 8.530559, 14.421093], [1.455522, 6.172471, 14.421093], [-1.410593, 3.227793, 13.262418], [3.563893, 5.585881, 13.262418], [0.733114, 7.253265, 12.284213], [-2.860058, 4.895177, 12.284213], [2.850842, 6.611504, 11.176826], [-0.697543, 4.253416, 11.176826], [0.71072, 5.988789, 10.165005], [-2.837665, 3.630701, 10.165005], [2.873236, 5.347028, 9.057618], [-0.719936, 2.98894, 9.057618], [-3.550715, 4.656324, 8.079413], [1.423771, 7.014412, 8.079413], [-1.442344, 4.069734, 6.920738], [-0.6846, 1.711646, 6.920738], [1.423455, 7.027392, 5.76726], [0.729844, 4.669304, 5.76726]]}}, {"cell": "(11-22) twin boundary with one Sb", "site": "in place of one Co, 0.0 Å from site 3, with like sites only 2.48 Å apart, 12 neighbours at 2.57–2.65 Å and the next at 3.44", "energy_from_the_grain_eV": -0.334, "dft_version": "0.2.0", "k_mesh": [5, 5, 2], "energy_eV": -411886.33423600666, "stress_GPa": [[-1.1354, -0.1702, -0.0163], [-0.1702, -1.8099, -0.0797], [-0.0163, -0.0797, -2.1827]], "total_site_moment_bohr_magnetons": 149.19, "start_made_by": "relaxation in the learned potential PET-OMat", "start_angstrom": {"symbols": ["Co", "Co", "Co", "Co", "Co", "Co", "Co", "Co", "Co", "Co", "Co", "Co", "Co", "Co", "Co", "Co", "Co", "Co", "Co", "Co", "Co", "Co", "Co", "Co", "Co", "Co", "Co", "Co", "Co", "Co", "Co", "Co", "Co", "Co", "Co", "Co", "Co", "Co", "Co", "Co", "Co", "Co", "Co", "Co", "Co", "Co", "Co", "Co", "Co", "Co", "Co", "Co", "Co", "Co", "Co", "Co", "Co", "Co", "Co", "Co", "Co", "Co", "Co", "Sb", "Co", "Co", "Co", "Co", "Co", "Co", "Co", "Co", "Co", "Co", "Co", "Co", "Co", "Co", "Co", "Co"], "cell": [[4.280244, 4.716176, 0.0], [-4.280244, 4.716176, 0.0], [0.0, 0.786029, 21.322806]], "positions": [[0.752816, 2.529622, 16.603211], [1.430083, 4.849133, 16.660166], [-1.423069, 6.600476, 17.697703], [-0.701368, 8.95871, 17.702418], [-3.560037, 5.964385, 18.725244], [1.436241, 3.603613, 18.729586], [2.861527, 5.317792, 19.79012], [-0.704326, 7.67454, 19.790516], [0.723938, 4.659666, 20.828329], [-2.847832, 7.016677, 20.830335], [2.864018, 3.222899, 0.561215], [-0.707761, 5.581345, 0.562235], [0.720784, 2.569135, 1.599312], [-2.845469, 4.927318, 1.598775], [-1.420626, 6.637081, 2.662658], [3.575896, 4.279119, 2.661928], [0.712339, 1.282616, 3.688629], [1.44337, 3.641223, 3.687811], [-1.406993, 5.353446, 4.779202], [-0.717211, 7.712223, 4.778264], [3.648475, 5.550421, 15.631944], [-1.398357, 7.928746, 15.592487], [0.649956, 3.694258, 14.42608], [-2.812758, 6.174726, 14.425103], [-1.400389, 7.951886, 13.255705], [-0.782534, 5.576199, 13.226987], [0.752149, 2.545195, 12.253582], [1.430357, 4.864204, 12.196581], [-1.426114, 6.62182, 11.147882], [-0.698286, 8.979132, 11.143425], [0.710387, 1.283404, 10.140299], [1.445303, 3.637916, 10.134638], [-1.404689, 5.359786, 9.035829], [-0.716378, 7.716123, 9.035896], [0.729621, 4.663869, 8.062548], [1.42614, 2.30514, 8.060175], [2.837433, 4.073346, 6.910271], [-0.681306, 6.431685, 6.908647], [1.426477, 2.308157, 5.759366], [-3.550523, 4.665547, 5.76093], [0.70982, 7.289276, 16.65385], [-2.847372, 4.891055, 16.605539], [2.859833, 6.599091, 17.686789], [-0.690377, 4.239826, 17.706087], [0.723787, 5.967789, 18.731097], [1.439869, 8.324069, 18.732622], [-1.41665, 5.318643, 19.790342], [-0.706847, 2.954954, 19.788585], [0.723822, 9.377969, 20.828148], [1.431684, 7.019278, 20.830307], [-1.41618, 3.223085, 0.561481], [-0.708157, 0.865493, 0.562115], [0.72089, 7.285457, 1.599536], [1.434963, 4.92673, 1.598968], [-1.420614, 1.920729, 2.662696], [-0.704322, 4.279154, 2.662069], [0.712282, 5.998606, 3.687911], [-2.836881, 3.641852, 3.687549], [2.873619, 5.352986, 4.779081], [-0.717072, 2.996491, 4.778351], [-0.785666, 5.552058, 15.619376], [-1.374438, 3.251732, 15.638518], [0.72545, 8.606978, 14.425271], [1.474294, 6.122809, 14.427431], [-1.376723, 3.276691, 13.208058], [3.648996, 5.574023, 13.216326], [0.709558, 7.304235, 12.203821], [-2.847735, 4.906643, 12.250198], [2.856645, 6.619992, 11.15943], [-0.687909, 4.260667, 11.139028], [0.714909, 6.002596, 10.133839], [-2.830953, 3.64246, 10.13131], [2.872794, 5.358945, 9.036474], [-0.719109, 2.995835, 9.037289], [-3.550373, 4.667907, 8.063047], [1.424051, 7.023911, 8.058641], [-1.443075, 4.073693, 6.910372], [-0.681921, 1.71535, 6.909082], [1.427038, 7.024235, 5.757546], [0.729831, 4.666408, 5.760806]]}, "relaxed_by_dft_angstrom": {"symbols": ["Co", "Co", "Co", "Co", "Co", "Co", "Co", "Co", "Co", "Co", "Co", "Co", "Co", "Co", "Co", "Co", "Co", "Co", "Co", "Co", "Co", "Co", "Co", "Co", "Co", "Co", "Co", "Co", "Co", "Co", "Co", "Co", "Co", "Co", "Co", "Co", "Co", "Co", "Co", "Co", "Co", "Co", "Co", "Co", "Co", "Co", "Co", "Co", "Co", "Co", "Co", "Co", "Co", "Co", "Co", "Co", "Co", "Co", "Co", "Co", "Co", "Co", "Co", "Sb", "Co", "Co", "Co", "Co", "Co", "Co", "Co", "Co", "Co", "Co", "Co", "Co", "Co", "Co", "Co", "Co"], "cell": [[4.280244, 4.716176, 0.0], [-4.280244, 4.716176, 0.0], [0.0, 0.786029, 21.322806]], "positions": [[0.750429, 2.52888, 16.621723], [1.433792, 4.845342, 16.658511], [-1.418386, 6.595943, 17.703485], [-0.704675, 8.950777, 17.70502], [-3.559477, 5.963339, 18.731384], [1.43796, 3.596473, 18.739687], [2.861573, 5.313306, 19.799574], [-0.706075, 7.662113, 19.793482], [0.722004, 4.657064, 20.832476], [-2.848395, 7.009612, 20.834295], [2.8608, 3.221748, 0.564867], [-0.706466, 5.582002, 0.567585], [0.717516, 2.570754, 1.600998], [-2.843928, 4.928051, 1.601138], [-1.425038, 6.637926, 2.663392], [3.578278, 4.278575, 2.661463], [0.708187, 1.290642, 3.688248], [1.444256, 3.649032, 3.688216], [-1.410164, 5.361933, 4.779716], [-0.7185, 7.719632, 4.778416], [3.655912, 5.549762, 15.630184], [-1.39215, 7.926622, 15.596761], [0.66873, 3.66325, 14.43113], [-2.790313, 6.176, 14.428241], [-1.394086, 7.961018, 13.251151], [-0.761004, 5.567006, 13.220267], [0.751322, 2.552687, 12.239075], [1.432599, 4.869795, 12.199249], [-1.422059, 6.620731, 11.139384], [-0.702585, 8.97406, 11.140127], [0.710627, 1.286135, 10.136333], [1.446539, 3.635879, 10.124563], [-1.402731, 5.356932, 9.026092], [-0.723383, 7.708202, 9.027717], [0.728885, 4.654186, 8.057377], [1.424444, 2.291129, 8.057788], [2.833902, 4.079139, 6.904315], [-0.680917, 6.440639, 6.902826], [1.423781, 2.318065, 5.754059], [-3.55273, 4.673793, 5.756726], [0.706823, 7.301758, 16.678192], [-2.852775, 4.895178, 16.618216], [2.857023, 6.596972, 17.701541], [-0.699848, 4.224302, 17.714185], [0.723652, 5.957211, 18.739615], [1.435513, 8.312333, 18.740113], [-1.417442, 5.31528, 19.79773], [-0.706419, 2.946394, 19.795597], [0.719986, 9.376804, 20.835483], [1.431893, 7.014192, 20.834441], [-1.418836, 3.224211, 0.564942], [-0.708374, 0.863016, 0.566466], [0.718347, 7.288737, 1.601045], [1.43555, 4.926811, 1.598298], [-1.42545, 1.921873, 2.662788], [-0.702425, 4.27795, 2.662176], [0.708371, 6.00636, 3.687261], [-2.836544, 3.648975, 3.688844], [2.871969, 5.360709, 4.778133], [-0.718709, 3.004481, 4.779624], [-0.764323, 5.529529, 15.620058], [-1.383918, 3.248742, 15.634168], [0.762279, 8.631404, 14.426988], [1.458143, 6.143425, 14.429208], [-1.383362, 3.283618, 13.219972], [3.657082, 5.580461, 13.219721], [0.706152, 7.326873, 12.182572], [-2.852046, 4.917105, 12.239218], [2.853133, 6.620279, 11.14631], [-0.696906, 4.246108, 11.130435], [0.713082, 5.995786, 10.125487], [-2.83617, 3.635716, 10.122977], [2.871813, 5.358376, 9.025442], [-0.718928, 2.991181, 9.02658], [-3.556378, 4.66297, 8.060595], [1.422551, 7.016924, 8.057193], [-1.44775, 4.08206, 6.90653], [-0.684667, 1.721486, 6.903956], [1.425984, 7.031829, 5.752466], [0.726494, 4.676687, 5.753407]]}}, {"cell": "(11-22) twin boundary with one Sb", "site": "in place of one Co, 0.1 Å from site 1, with like sites only 2.31 Å apart, 11 neighbours at 2.47–2.64 Å and the next at 3.31", "energy_from_the_grain_eV": -0.246, "dft_version": "0.2.0", "k_mesh": [5, 5, 2], "energy_eV": -411886.2322753819, "stress_GPa": [[-1.1671, 0.0902, 0.0063], [0.0902, -1.8478, 0.1472], [0.0063, 0.1472, -2.4901]], "total_site_moment_bohr_magnetons": 149.3, "start_made_by": "relaxation in the learned potential PET-OMat", "start_angstrom": {"symbols": ["Co", "Co", "Co", "Co", "Co", "Co", "Co", "Co", "Co", "Co", "Co", "Co", "Co", "Co", "Co", "Co", "Co", "Co", "Co", "Co", "Co", "Co", "Co", "Co", "Co", "Co", "Co", "Co", "Co", "Co", "Co", "Co", "Co", "Co", "Co", "Co", "Co", "Co", "Co", "Co", "Co", "Co", "Co", "Co", "Co", "Co", "Co", "Co", "Co", "Co", "Co", "Co", "Co", "Co", "Co", "Co", "Co", "Co", "Co", "Co", "Co", "Co", "Co", "Co", "Co", "Co", "Co", "Co", "Co", "Co", "Co", "Co", "Co", "Co", "Co", "Sb", "Co", "Co", "Co", "Co"], "cell": [[4.280244, 4.716176, 0.0], [-4.280244, 4.716176, 0.0], [0.0, 0.786029, 21.322806]], "positions": [[0.73066, 2.538201, 16.581491], [1.420527, 4.897155, 16.580045], [-1.429121, 6.610169, 17.670022], [-0.697947, 8.969512, 17.668742], [-3.561327, 5.973565, 18.695617], [1.436564, 3.615968, 18.693841], [2.86179, 5.325915, 19.758581], [-0.70353, 7.685298, 19.756279], [0.725105, 4.671914, 20.793386], [-2.84534, 7.033397, 20.792618], [2.868133, 3.234921, 0.527185], [-0.703208, 5.594292, 0.526238], [0.725303, 2.583893, 1.567156], [-2.840568, 4.948222, 1.559504], [-1.414157, 6.655083, 2.626275], [3.583694, 4.296837, 2.625516], [0.725529, 1.302395, 3.664736], [1.45376, 3.659137, 3.657677], [-1.397915, 5.37114, 4.736392], [-0.708081, 7.72893, 4.749981], [3.564657, 5.585631, 15.599426], [-1.415389, 7.942641, 15.599444], [0.691932, 3.807387, 14.452568], [-2.827715, 6.169142, 14.454064], [-1.413097, 7.916138, 13.297494], [-0.720416, 5.563023, 13.297222], [0.726613, 2.514378, 12.323748], [1.419072, 4.870245, 12.334046], [-1.430224, 6.585982, 11.218918], [-0.695894, 8.952295, 11.232389], [0.721419, 1.260327, 10.2137], [1.446404, 3.607507, 10.211842], [-1.393696, 5.317936, 9.083486], [-0.781783, 7.707103, 9.124911], [0.712557, 4.533224, 8.080046], [1.457687, 2.284328, 8.100376], [2.85796, 4.075667, 6.912833], [-0.746284, 6.402778, 6.865843], [1.437988, 2.342439, 5.75349], [-3.529188, 4.693406, 5.74165], [0.729725, 7.254719, 16.581354], [-2.859611, 4.896731, 16.580186], [2.850601, 6.610526, 17.670397], [-0.697552, 4.252875, 17.668025], [0.719161, 5.972755, 18.695463], [1.436196, 8.332394, 18.693959], [-1.418535, 5.326319, 19.758014], [-0.704105, 2.969206, 19.756393], [0.725707, 9.390536, 20.793292], [1.434715, 7.032057, 20.791054], [-1.413784, 3.235658, 0.528151], [-0.704113, 0.88073, 0.526857], [0.72706, 7.299639, 1.559321], [1.442964, 4.938887, 1.556871], [-1.413553, 1.931821, 2.63314], [-0.698785, 4.291479, 2.621006], [0.715554, 6.003012, 3.631028], [-2.832974, 3.666466, 3.638655], [2.898157, 5.354507, 4.751112], [-0.698286, 3.021251, 4.739762], [-0.717066, 5.585272, 15.597923], [-1.416317, 3.225092, 15.59906], [0.693023, 8.526138, 14.450819], [1.451464, 6.166866, 14.452558], [-1.414875, 3.201533, 13.296823], [3.557018, 5.566778, 13.299154], [0.729661, 7.231215, 12.328688], [-2.863999, 4.876343, 12.327485], [2.84643, 6.58702, 11.217329], [-0.708142, 4.226059, 11.226878], [0.691349, 5.916628, 10.262556], [-2.838295, 3.659275, 10.254762], [2.904809, 5.268426, 9.122774], [-0.652061, 2.964892, 9.1329], [-3.559721, 4.763232, 8.080332], [1.400152, 7.002858, 8.049723], [-1.413833, 4.116891, 6.863747], [-0.605454, 1.733947, 6.850945], [1.441133, 7.037579, 5.604748], [0.746755, 4.687152, 5.742999]]}, "relaxed_by_dft_angstrom": {"symbols": ["Co", "Co", "Co", "Co", "Co", "Co", "Co", "Co", "Co", "Co", "Co", "Co", "Co", "Co", "Co", "Co", "Co", "Co", "Co", "Co", "Co", "Co", "Co", "Co", "Co", "Co", "Co", "Co", "Co", "Co", "Co", "Co", "Co", "Co", "Co", "Co", "Co", "Co", "Co", "Co", "Co", "Co", "Co", "Co", "Co", "Co", "Co", "Co", "Co", "Co", "Co", "Co", "Co", "Co", "Co", "Co", "Co", "Co", "Co", "Co", "Co", "Co", "Co", "Co", "Co", "Co", "Co", "Co", "Co", "Co", "Co", "Co", "Co", "Co", "Co", "Sb", "Co", "Co", "Co", "Co"], "cell": [[4.280244, 4.716176, 0.0], [-4.280244, 4.716176, 0.0], [0.0, 0.786029, 21.322806]], "positions": [[0.726464, 2.527137, 16.583113], [1.417505, 4.886607, 16.580329], [-1.435895, 6.601071, 17.668118], [-0.69589, 8.962425, 17.671491], [-3.56963, 5.975848, 18.698021], [1.439763, 3.616761, 18.694149], [2.853677, 5.326481, 19.760107], [-0.704368, 7.682986, 19.756212], [0.714557, 4.669842, 20.788193], [-2.845865, 7.034653, 20.79052], [2.859139, 3.245406, 0.522782], [-0.703812, 5.603531, 0.525391], [0.716091, 2.599605, 1.565688], [-2.845917, 4.963916, 1.555551], [-1.422514, 6.66776, 2.614174], [3.575304, 4.308731, 2.615029], [0.719042, 1.320726, 3.661132], [1.44956, 3.677152, 3.653535], [-1.409, 5.388018, 4.713871], [-0.71667, 7.744679, 4.742777], [3.562623, 5.577369, 15.604219], [-1.417718, 7.939894, 15.610056], [0.690793, 3.795948, 14.462002], [-2.825018, 6.161375, 14.458161], [-1.40915, 7.905755, 13.308472], [-0.713378, 5.581969, 13.295389], [0.738531, 2.510261, 12.331269], [1.419552, 4.873168, 12.342913], [-1.414701, 6.593239, 11.219116], [-0.697111, 8.959268, 11.248402], [0.735403, 1.227995, 10.232917], [1.44111, 3.587796, 10.224706], [-1.370114, 5.287896, 9.115445], [-0.761238, 7.699357, 9.12122], [0.711425, 4.488932, 8.057975], [1.502399, 2.264961, 8.116952], [2.882563, 4.082946, 6.897374], [-0.755955, 6.388706, 6.857947], [1.437276, 2.376569, 5.766273], [-3.535956, 4.713436, 5.729761], [0.724942, 7.243251, 16.580244], [-2.861822, 4.887, 16.579741], [2.843127, 6.600877, 17.670668], [-0.696192, 4.245596, 17.671018], [0.709939, 5.974502, 18.697025], [1.438001, 8.33365, 18.695673], [-1.426736, 5.327546, 19.758171], [-0.70406, 2.966786, 19.755015], [0.716345, 9.392685, 20.791206], [1.433007, 7.031447, 20.787136], [-1.425062, 3.24184, 0.520859], [-0.706404, 0.89481, 0.525531], [0.720556, 7.312229, 1.555482], [1.440124, 4.947244, 1.548254], [-1.423299, 1.943123, 2.633528], [-0.706565, 4.295352, 2.607453], [0.708727, 6.013018, 3.624374], [-2.84713, 3.690619, 3.634102], [2.891178, 5.370369, 4.75226], [-0.701912, 3.044393, 4.719139], [-0.717372, 5.573908, 15.600112], [-1.419964, 3.220345, 15.612723], [0.689112, 8.514251, 14.456582], [1.457509, 6.158771, 14.456474], [-1.405045, 3.200382, 13.315669], [3.566192, 5.570186, 13.298484], [0.748302, 7.238563, 12.331624], [-2.850359, 4.8763, 12.335812], [2.859591, 6.582993, 11.22704], [-0.705448, 4.226746, 11.236523], [0.715631, 5.881823, 10.281233], [-2.836807, 3.646653, 10.232418], [2.891519, 5.227413, 9.142526], [-0.64304, 2.932788, 9.144658], [-3.553987, 4.775073, 8.072821], [1.41498, 6.974354, 8.038661], [-1.439198, 4.137168, 6.8554], [-0.596774, 1.760613, 6.854474], [1.435571, 7.056091, 5.574269], [0.742992, 4.70135, 5.729889]]}}, {"cell": "(11-22) twin boundary with one Sb", "site": "in place of one Co, 0.0 Å from site 2, with like sites only 2.46 Å apart, 12 neighbours at 2.53–2.63 Å and the next at 3.45", "energy_from_the_grain_eV": -0.023, "dft_version": "0.2.0", "k_mesh": [5, 5, 2], "energy_eV": -411886.01103431656, "stress_GPa": [[-1.1276, 0.0027, 0.0093], [0.0027, -1.9044, -0.2193], [0.0093, -0.2193, -2.4506]], "total_site_moment_bohr_magnetons": 149.17, "start_made_by": "relaxation in the learned potential PET-OMat", "start_angstrom": {"symbols": ["Co", "Co", "Co", "Co", "Co", "Co", "Co", "Co", "Co", "Co", "Co", "Co", "Co", "Co", "Co", "Co", "Co", "Co", "Co", "Co", "Co", "Co", "Co", "Co", "Co", "Co", "Co", "Co", "Co", "Co", "Co", "Co", "Co", "Co", "Co", "Co", "Co", "Co", "Co", "Co", "Co", "Co", "Co", "Co", "Co", "Co", "Co", "Co", "Co", "Co", "Co", "Co", "Co", "Co", "Co", "Co", "Co", "Co", "Co", "Co", "Co", "Co", "Co", "Co", "Co", "Co", "Co", "Co", "Co", "Co", "Co", "Co", "Sb", "Co", "Co", "Co", "Co", "Co", "Co", "Co"], "cell": [[4.280244, 4.716176, 0.0], [-4.280244, 4.716176, 0.0], [0.0, 0.786029, 21.322806]], "positions": [[0.736146, 2.519497, 16.58591], [1.425132, 4.88019, 16.584876], [-1.422504, 6.584182, 17.676983], [-0.692929, 8.944605, 17.678134], [-3.555724, 5.948832, 18.70133], [1.441267, 3.591088, 18.699705], [2.866668, 5.299317, 19.765482], [-0.699694, 7.658107, 19.76347], [0.729961, 4.644397, 20.800424], [-2.841516, 7.00379, 20.799664], [2.871446, 3.206277, 0.534091], [-0.700942, 5.564622, 0.53226], [0.729203, 2.552648, 1.571022], [-2.838398, 4.910409, 1.569725], [-1.412538, 6.618136, 2.631533], [3.584408, 4.262158, 2.632034], [0.721707, 1.264249, 3.661447], [1.453902, 3.620692, 3.661523], [-1.39625, 5.337685, 4.74726], [-0.706068, 7.69117, 4.741951], [3.566937, 5.557989, 15.609473], [-1.407288, 7.917375, 15.611332], [0.702516, 3.824967, 14.456594], [-2.823317, 6.175881, 14.45681], [-1.416049, 7.962122, 13.313063], [-0.707134, 5.618122, 13.293725], [0.728397, 2.564215, 12.336492], [1.418897, 4.919522, 12.318412], [-1.437447, 6.642791, 11.214824], [-0.680863, 8.952717, 11.283687], [0.76614, 1.315571, 10.222655], [1.389455, 3.611913, 10.231843], [-1.419143, 5.387201, 9.079072], [-0.709389, 7.655766, 9.077191], [0.645019, 4.679935, 8.0299], [1.42061, 2.367511, 8.076969], [2.864189, 4.029393, 6.818159], [-0.705634, 6.425899, 6.89669], [1.438736, 2.285276, 5.737867], [-3.539546, 4.63754, 5.721328], [0.734906, 7.234722, 16.584646], [-2.852798, 4.876966, 16.584922], [2.856791, 6.585753, 17.679533], [-0.69272, 4.228564, 17.674788], [0.724313, 5.948466, 18.701773], [1.44102, 8.307221, 18.699872], [-1.413739, 5.299087, 19.764169], [-0.699483, 2.942546, 19.763481], [0.730295, 9.36076, 20.800389], [1.438547, 7.003571, 20.799472], [-1.409799, 3.205988, 0.534026], [-0.70019, 0.849255, 0.53254], [0.728053, 7.266631, 1.570546], [1.444249, 4.909877, 1.568565], [-1.411333, 1.903308, 2.631211], [-0.694405, 4.264625, 2.627609], [0.722434, 5.975367, 3.657799], [-2.827041, 3.620426, 3.656821], [2.881884, 5.339361, 4.746163], [-0.711769, 2.985551, 4.740124], [-0.716061, 5.558707, 15.598255], [-1.405573, 3.19609, 15.608709], [0.697248, 8.536581, 14.456411], [1.461183, 6.178992, 14.452716], [-1.408438, 3.270681, 13.306722], [3.565822, 5.611842, 13.309184], [0.739458, 7.280351, 12.330523], [-2.858815, 4.920255, 12.326005], [2.84786, 6.685927, 11.27984], [-0.711578, 4.290468, 11.21463], [0.651136, 6.042288, 10.224131], [-2.848496, 3.668297, 10.191565], [2.86551, 5.379799, 9.039882], [-0.727473, 3.105782, 9.061135], [-3.451036, 4.723325, 8.022716], [1.341974, 7.149604, 8.01729], [-1.435799, 4.078491, 6.894681], [-0.629934, 1.773583, 6.815164], [1.431047, 6.99613, 5.732931], [0.73743, 4.643305, 5.739162]]}, "relaxed_by_dft_angstrom": {"symbols": ["Co", "Co", "Co", "Co", "Co", "Co", "Co", "Co", "Co", "Co", "Co", "Co", "Co", "Co", "Co", "Co", "Co", "Co", "Co", "Co", "Co", "Co", "Co", "Co", "Co", "Co", "Co", "Co", "Co", "Co", "Co", "Co", "Co", "Co", "Co", "Co", "Co", "Co", "Co", "Co", "Co", "Co", "Co", "Co", "Co", "Co", "Co", "Co", "Co", "Co", "Co", "Co", "Co", "Co", "Co", "Co", "Co", "Co", "Co", "Co", "Co", "Co", "Co", "Co", "Co", "Co", "Co", "Co", "Co", "Co", "Co", "Co", "Sb", "Co", "Co", "Co", "Co", "Co", "Co", "Co"], "cell": [[4.280244, 4.716176, 0.0], [-4.280244, 4.716176, 0.0], [0.0, 0.786029, 21.322806]], "positions": [[0.736881, 2.508258, 16.585914], [1.428109, 4.869903, 16.586269], [-1.424178, 6.575663, 17.677884], [-0.689207, 8.936927, 17.679735], [-3.557952, 5.946725, 18.702721], [1.445019, 3.588266, 18.701336], [2.864397, 5.29507, 19.765198], [-0.69707, 7.653573, 19.762891], [0.727047, 4.64133, 20.796403], [-2.839734, 7.0012, 20.797489], [2.868136, 3.207059, 0.53004], [-0.698369, 5.56641, 0.527395], [0.725256, 2.556948, 1.566508], [-2.838332, 4.916776, 1.564636], [-1.415308, 6.620992, 2.622124], [3.587327, 4.261806, 2.623172], [0.722605, 1.272487, 3.65883], [1.455568, 3.625841, 3.652027], [-1.400825, 5.344413, 4.742165], [-0.707438, 7.69471, 4.734385], [3.567299, 5.543736, 15.615076], [-1.402419, 7.901486, 15.619631], [0.704956, 3.820709, 14.468544], [-2.81883, 6.168627, 14.473585], [-1.412238, 7.980444, 13.319812], [-0.706952, 5.623398, 13.305078], [0.743543, 2.582661, 12.352953], [1.414619, 4.931632, 12.329283], [-1.430473, 6.635711, 11.234307], [-0.694741, 8.950662, 11.287441], [0.768199, 1.319007, 10.229668], [1.388735, 3.598004, 10.245674], [-1.419794, 5.389971, 9.083648], [-0.721685, 7.645548, 9.101343], [0.648409, 4.687045, 8.022729], [1.411072, 2.377154, 8.086201], [2.882659, 4.020045, 6.827381], [-0.71298, 6.410775, 6.89321], [1.434687, 2.293962, 5.735564], [-3.532221, 4.62884, 5.715483], [0.735401, 7.224283, 16.586207], [-2.851199, 4.865467, 16.589309], [2.855285, 6.57801, 17.679332], [-0.688387, 4.220375, 17.677008], [0.721997, 5.945784, 18.703299], [1.444726, 8.303707, 18.701857], [-1.416456, 5.294868, 19.764358], [-0.69646, 2.937979, 19.763369], [0.72771, 9.358787, 20.797519], [1.441047, 7.001032, 20.795493], [-1.41335, 3.208652, 0.530969], [-0.699019, 0.851457, 0.529746], [0.725776, 7.269909, 1.561643], [1.445342, 4.912103, 1.559784], [-1.414598, 1.901567, 2.627644], [-0.694514, 4.265544, 2.618882], [0.719989, 5.974765, 3.642361], [-2.831467, 3.623323, 3.640471], [2.884879, 5.344011, 4.741062], [-0.717963, 2.991532, 4.726293], [-0.712627, 5.541833, 15.606706], [-1.405214, 3.182051, 15.616367], [0.700784, 8.53584, 14.464808], [1.464846, 6.176994, 14.461422], [-1.407033, 3.284221, 13.313251], [3.571466, 5.62501, 13.314266], [0.730173, 7.297863, 12.332983], [-2.856485, 4.927386, 12.334609], [2.854008, 6.692619, 11.290859], [-0.709334, 4.293681, 11.218712], [0.654377, 6.047064, 10.212648], [-2.850522, 3.663732, 10.207704], [2.858393, 5.379082, 9.054781], [-0.736233, 3.101795, 9.049877], [-3.460563, 4.730745, 8.025656], [1.345574, 7.192812, 7.982675], [-1.424284, 4.082282, 6.882016], [-0.636328, 1.781826, 6.804278], [1.419582, 6.985629, 5.705125], [0.739947, 4.642902, 5.725932]]}}, {"cell": "clean (10-13) twin boundary", "dft_version": "0.2.0", "k_mesh": [5, 4, 2], "energy_eV": -492624.10364061885, "stress_GPa": [[1.2645, -0.041, 0.0491], [-0.041, -0.2056, 0.6245], [0.0491, 0.6245, -1.3736]], "total_site_moment_bohr_magnetons": 182.85, "start_made_by": "relaxation in the learned potential PET-OMat", "start_angstrom": {"symbols": ["Co", "Co", "Co", "Co", "Co", "Co", "Co", "Co", "Co", "Co", "Co", "Co", "Co", "Co", "Co", "Co", "Co", "Co", "Co", "Co", "Co", "Co", "Co", "Co", "Co", "Co", "Co", "Co", "Co", "Co", "Co", "Co", "Co", "Co", "Co", "Co", "Co", "Co", "Co", "Co", "Co", "Co", "Co", "Co", "Co", "Co", "Co", "Co", "Co", "Co", "Co", "Co", "Co", "Co", "Co", "Co", "Co", "Co", "Co", "Co", "Co", "Co", "Co", "Co", "Co", "Co", "Co", "Co", "Co", "Co", "Co", "Co", "Co", "Co", "Co", "Co", "Co", "Co", "Co", "Co", "Co", "Co", "Co", "Co", "Co", "Co", "Co", "Co", "Co", "Co", "Co", "Co", "Co", "Co", "Co", "Co"], "cell": [[7.4136, -0.0, -0.0], [-1.2356, 7.573413, -0.0], [-1.215007, 3.408036, 18.323157]], "positions": [[-0.071308, 6.622977, 14.481164], [2.400143, 10.134631, 14.23582], [1.165683, 8.470798, 15.61734], [-0.070311, 4.372035, 15.399248], [2.402095, 10.296046, 16.721732], [1.16606, 6.199172, 16.549107], [-0.068477, 4.54036, 17.865821], [-0.068237, 8.03134, 17.679883], [2.383431, 2.960263, 0.669732], [2.383671, 6.451243, 0.483794], [1.149134, 4.792431, 1.800508], [-0.086902, 0.695556, 1.627882], [2.385504, 6.619567, 2.950367], [1.149511, 2.520805, 2.732275], [-0.084949, 0.856972, 4.113794], [2.386501, 4.368625, 3.86845], [3.635179, 8.303129, 13.210129], [1.162331, 4.779273, 13.293184], [-0.075213, 2.949952, 12.064503], [-0.074289, 6.498415, 12.054003], [1.15883, 4.775444, 10.830948], [1.159183, 8.288173, 10.879035], [2.392717, 6.615387, 9.615849], [1.15929, 2.550564, 9.904503], [1.155904, 8.441039, 8.445111], [-0.077523, 4.376215, 8.733765], [1.156011, 2.70343, 7.470579], [1.156364, 6.216159, 7.518666], [2.389483, 4.493188, 6.295611], [2.390407, 8.041651, 6.285111], [1.152863, 6.21233, 5.05643], [1.151215, 2.688474, 5.139485], [2.399892, 6.622977, 14.481164], [4.871343, 10.134631, 14.23582], [3.636883, 8.470798, 15.61734], [2.400889, 4.372035, 15.399248], [4.873295, 10.296046, 16.721732], [3.63726, 6.199172, 16.549107], [2.402723, 4.54036, 17.865821], [2.402963, 8.03134, 17.679883], [4.854631, 2.960263, 0.669732], [4.854871, 6.451243, 0.483794], [3.620334, 4.792431, 1.800508], [2.384298, 0.695556, 1.627882], [4.856704, 6.619567, 2.950367], [3.620711, 2.520805, 2.732275], [2.386251, 0.856972, 4.113794], [4.857701, 4.368625, 3.86845], [-1.307221, 8.303129, 13.210129], [3.633531, 4.779273, 13.293184], [2.395987, 2.949952, 12.064503], [2.396911, 6.498415, 12.054003], [3.63003, 4.775444, 10.830948], [3.630383, 8.288173, 10.879035], [4.863917, 6.615387, 9.615849], [3.63049, 2.550564, 9.904503], [3.627104, 8.441039, 8.445111], [2.393677, 4.376215, 8.733765], [3.627211, 2.70343, 7.470579], [3.627564, 6.216159, 7.518666], [4.860683, 4.493188, 6.295611], [4.861607, 8.041651, 6.285111], [3.624063, 6.21233, 5.05643], [3.622415, 2.688474, 5.139485], [4.871092, 6.622977, 14.481164], [-0.071057, 10.134631, 14.23582], [-1.305517, 8.470798, 15.61734], [4.872089, 4.372035, 15.399248], [-0.069105, 10.296046, 16.721732], [-1.30514, 6.199172, 16.549107], [4.873923, 4.54036, 17.865821], [4.874163, 8.03134, 17.679883], [-0.087769, 2.960263, 0.669732], [-0.087529, 6.451243, 0.483794], [6.091534, 4.792431, 1.800508], [4.855498, 0.695556, 1.627882], [-0.085696, 6.619567, 2.950367], [6.091911, 2.520805, 2.732275], [4.857451, 0.856972, 4.113794], [-0.084699, 4.368625, 3.86845], [1.163979, 8.303129, 13.210129], [6.104731, 4.779273, 13.293184], [4.867187, 2.949952, 12.064503], [4.868111, 6.498415, 12.054003], [6.10123, 4.775444, 10.830948], [-1.312017, 8.288173, 10.879035], [-0.078483, 6.615387, 9.615849], [6.10169, 2.550564, 9.904503], [-1.315296, 8.441039, 8.445111], [4.864877, 4.376215, 8.733765], [6.098411, 2.70343, 7.470579], [6.098764, 6.216159, 7.518666], [-0.081717, 4.493188, 6.295611], [-0.080793, 8.041651, 6.285111], [6.095263, 6.21233, 5.05643], [6.093615, 2.688474, 5.139485]]}, "relaxed_by_dft_angstrom": {"symbols": ["Co", "Co", "Co", "Co", "Co", "Co", "Co", "Co", "Co", "Co", "Co", "Co", "Co", "Co", "Co", "Co", "Co", "Co", "Co", "Co", "Co", "Co", "Co", "Co", "Co", "Co", "Co", "Co", "Co", "Co", "Co", "Co", "Co", "Co", "Co", "Co", "Co", "Co", "Co", "Co", "Co", "Co", "Co", "Co", "Co", "Co", "Co", "Co", "Co", "Co", "Co", "Co", "Co", "Co", "Co", "Co", "Co", "Co", "Co", "Co", "Co", "Co", "Co", "Co", "Co", "Co", "Co", "Co", "Co", "Co", "Co", "Co", "Co", "Co", "Co", "Co", "Co", "Co", "Co", "Co", "Co", "Co", "Co", "Co", "Co", "Co", "Co", "Co", "Co", "Co", "Co", "Co", "Co", "Co", "Co", "Co"], "cell": [[7.4136, 0.0, 0.0], [-1.2356, 7.573413, 0.0], [-1.215007, 3.408036, 18.323157]], "positions": [[-0.06932, 6.64885, 14.47396], [2.400984, 10.188951, 14.239893], [1.166637, 8.493924, 15.610114], [-0.069882, 4.396785, 15.414468], [2.402877, 10.306472, 16.720107], [1.166482, 6.215333, 16.553379], [-0.067511, 4.54457, 17.866509], [-0.068581, 8.035026, 17.674411], [2.383775, 2.956576, 0.675203], [2.382705, 6.447033, 0.483105], [1.148712, 4.776269, 1.796236], [-0.087683, 0.68513, 1.629508], [2.385076, 6.594818, 2.935146], [1.148557, 2.497679, 2.739501], [-0.08579, 0.802652, 4.109722], [2.384514, 4.342753, 3.875654], [3.637808, 8.35349, 13.205769], [1.164238, 4.825351, 13.292336], [-0.073833, 2.960245, 12.063854], [-0.073758, 6.544958, 12.053278], [1.159217, 4.806254, 10.841246], [1.15712, 8.32475, 10.874947], [2.392562, 6.612077, 9.636264], [1.158405, 2.586865, 9.895426], [1.156789, 8.404738, 8.454189], [-0.077368, 4.379525, 8.713351], [1.158074, 2.666853, 7.474667], [1.155977, 6.185349, 7.508368], [2.388952, 4.446644, 6.296336], [2.389027, 8.031358, 6.285761], [1.150956, 6.166251, 5.057279], [1.148586, 2.638112, 5.143846], [2.40188, 6.64885, 14.47396], [4.872184, 10.188951, 14.239893], [3.637837, 8.493924, 15.610114], [2.401318, 4.396785, 15.414468], [4.874077, 10.306472, 16.720107], [3.637682, 6.215333, 16.553379], [2.403689, 4.54457, 17.866509], [2.402619, 8.035026, 17.674411], [4.854975, 2.956576, 0.675203], [4.853905, 6.447033, 0.483105], [3.619912, 4.776269, 1.796236], [2.383517, 0.68513, 1.629508], [4.856276, 6.594818, 2.935146], [3.619757, 2.497679, 2.739501], [2.38541, 0.802652, 4.109722], [4.855714, 4.342753, 3.875654], [-1.304592, 8.35349, 13.205769], [3.635438, 4.825351, 13.292336], [2.397367, 2.960245, 12.063854], [2.397442, 6.544958, 12.053278], [3.630417, 4.806254, 10.841246], [3.62832, 8.32475, 10.874947], [4.863762, 6.612077, 9.636264], [3.629605, 2.586865, 9.895426], [3.627989, 8.404738, 8.454189], [2.393832, 4.379525, 8.713351], [3.629274, 2.666853, 7.474667], [3.627177, 6.185349, 7.508368], [4.860152, 4.446644, 6.296336], [4.860227, 8.031358, 6.285761], [3.622156, 6.166251, 5.057279], [3.619786, 2.638112, 5.143846], [4.87308, 6.64885, 14.47396], [-0.070216, 10.188951, 14.239893], [-1.304563, 8.493924, 15.610114], [4.872518, 4.396785, 15.414468], [-0.068323, 10.306472, 16.720107], [-1.304718, 6.215333, 16.553379], [4.874889, 4.54457, 17.866509], [4.873819, 8.035026, 17.674411], [-0.087425, 2.956576, 0.675203], [-0.088495, 6.447033, 0.483105], [6.091112, 4.776269, 1.796236], [4.854717, 0.68513, 1.629508], [-0.086124, 6.594818, 2.935146], [6.090957, 2.497679, 2.739501], [4.85661, 0.802652, 4.109722], [-0.086686, 4.342753, 3.875654], [1.166608, 8.35349, 13.205769], [6.106638, 4.825351, 13.292336], [4.868567, 2.960245, 12.063854], [4.868642, 6.544958, 12.053278], [6.101617, 4.806254, 10.841246], [-1.31408, 8.32475, 10.874947], [-0.078638, 6.612077, 9.636264], [6.100805, 2.586865, 9.895426], [-1.314411, 8.404738, 8.454189], [4.865032, 4.379525, 8.713351], [6.100474, 2.666853, 7.474667], [6.098377, 6.185349, 7.508368], [-0.082248, 4.446644, 6.296336], [-0.082173, 8.031358, 6.285761], [6.093356, 6.166251, 5.057279], [6.090986, 2.638112, 5.143846]]}}, {"cell": "(10-13) twin boundary with one Sb", "site": "in place of one Co, 0.0 Å from site 4, with like sites only 2.47 Å apart, 12 neighbours at 2.57–2.64 Å and the next at 3.51", "energy_from_the_grain_eV": -0.516, "dft_version": "0.2.0", "k_mesh": [5, 4, 2], "energy_eV": -493991.0730479789, "stress_GPa": [[-1.194, -0.0104, 0.0408], [-0.0104, -1.6652, 0.7408], [0.0408, 0.7408, -3.6163]], "total_site_moment_bohr_magnetons": 179.66, "start_made_by": "relaxation in the learned potential PET-OMat", "start_angstrom": {"symbols": ["Co", "Co", "Co", "Co", "Co", "Co", "Co", "Co", "Co", "Co", "Co", "Co", "Co", "Co", "Co", "Co", "Co", "Co", "Co", "Co", "Co", "Co", "Co", "Co", "Co", "Co", "Co", "Co", "Co", "Sb", "Co", "Co", "Co", "Co", "Co", "Co", "Co", "Co", "Co", "Co", "Co", "Co", "Co", "Co", "Co", "Co", "Co", "Co", "Co", "Co", "Co", "Co", "Co", "Co", "Co", "Co", "Co", "Co", "Co", "Co", "Co", "Co", "Co", "Co", "Co", "Co", "Co", "Co", "Co", "Co", "Co", "Co", "Co", "Co", "Co", "Co", "Co", "Co", "Co", "Co", "Co", "Co", "Co", "Co", "Co", "Co", "Co", "Co", "Co", "Co", "Co", "Co", "Co", "Co", "Co", "Co"], "cell": [[7.4136, 0.0, 0.0], [-1.2356, 7.573413, 0.0], [-1.215007, 3.408036, 18.323157]], "positions": [[-0.066023, 6.656178, 14.484489], [2.403991, 10.195934, 14.251665], [1.169079, 8.500585, 15.619712], [-0.067244, 4.402918, 15.420442], [2.404606, 10.312917, 16.722058], [1.168707, 6.220497, 16.554953], [-0.067217, 4.549489, 17.860883], [-0.067477, 8.039759, 17.671383], [2.382958, 2.962601, 0.666162], [2.383493, 6.45052, 0.475175], [1.147513, 4.781963, 1.78362], [-0.085599, 0.690424, 1.619461], [2.38538, 6.593909, 2.917026], [1.141793, 2.505747, 2.724963], [-0.084013, 0.793093, 4.102314], [2.376167, 4.343528, 3.854583], [3.642868, 8.358755, 13.231152], [1.166041, 4.832074, 13.306825], [-0.072796, 2.966677, 12.083772], [-0.073932, 6.549672, 12.073109], [1.158361, 4.814982, 10.862183], [1.151221, 8.331353, 10.911206], [2.391655, 6.618369, 9.660165], [1.15028, 2.595856, 9.917941], [1.12353, 8.442159, 8.556756], [-0.080116, 4.379596, 8.729036], [1.150531, 2.673459, 7.485694], [1.118407, 6.130153, 7.566384], [2.382245, 4.450538, 6.300216], [2.390524, 8.057954, 6.294875], [1.114442, 6.10967, 5.006731], [1.140189, 2.641133, 5.140405], [2.405565, 6.6538, 14.485983], [4.875359, 10.194976, 14.250396], [3.639624, 8.500286, 15.619631], [2.40356, 4.402132, 15.419883], [4.876201, 10.311805, 16.719592], [3.641007, 6.220024, 16.554542], [2.405152, 4.551785, 17.859484], [2.404654, 8.038544, 17.67305], [4.857925, 2.962231, 0.664651], [4.857266, 6.449713, 0.473816], [3.620793, 4.783774, 1.783573], [2.383067, 0.687306, 1.608694], [4.862775, 6.596356, 2.912835], [3.622476, 2.503621, 2.716243], [2.355533, 0.830259, 4.018354], [4.866749, 4.350517, 3.858606], [-1.299128, 8.361083, 13.214843], [3.637841, 4.831929, 13.306402], [2.396636, 2.969218, 12.082675], [2.397797, 6.549952, 12.071474], [3.630821, 4.817686, 10.862417], [3.625779, 8.331139, 10.913005], [4.86814, 6.616928, 9.666094], [3.630065, 2.594421, 9.926249], [3.661225, 8.4402, 8.555943], [2.384878, 4.383781, 8.743846], [3.62826, 2.751786, 7.53648], [3.66244, 6.123882, 7.565826], [4.873464, 4.433981, 6.299491], [4.943673, 8.016119, 6.288632], [3.656656, 6.10363, 5.007691], [3.618584, 2.725859, 5.08953], [4.877789, 6.655897, 14.484732], [-0.067287, 10.195152, 14.25047], [-1.30207, 8.500804, 15.613847], [4.874928, 4.402793, 15.420252], [-0.066614, 10.312577, 16.720955], [-1.301688, 6.221181, 16.553448], [4.878813, 4.549289, 17.860996], [4.876779, 8.038758, 17.67], [-0.086049, 2.960604, 0.663836], [-0.088627, 6.450413, 0.4736], [6.092995, 4.775726, 1.782186], [4.856778, 0.686925, 1.607487], [-0.091879, 6.592597, 2.91396], [6.097592, 2.498226, 2.722147], [4.886666, 0.827823, 4.019354], [-0.088971, 4.340872, 3.867468], [1.173161, 8.359519, 13.230305], [6.109216, 4.831638, 13.307875], [4.870348, 2.968407, 12.083773], [4.87124, 6.549813, 12.072951], [6.102507, 4.808649, 10.863623], [-1.316005, 8.330331, 10.889216], [-0.085116, 6.612036, 9.665685], [6.105608, 2.588166, 9.9197], [-1.312428, 8.396379, 8.465929], [4.87615, 4.389021, 8.738033], [6.108995, 2.667577, 7.487861], [6.098528, 6.171307, 7.526516], [-0.088962, 4.438314, 6.298921], [-0.164572, 8.021015, 6.286608], [6.093331, 6.152114, 5.047086], [6.099184, 2.635865, 5.13618]]}, "relaxed_by_dft_angstrom": {"symbols": ["Co", "Co", "Co", "Co", "Co", "Co", "Co", "Co", "Co", "Co", "Co", "Co", "Co", "Co", "Co", "Co", "Co", "Co", "Co", "Co", "Co", "Co", "Co", "Co", "Co", "Co", "Co", "Co", "Co", "Sb", "Co", "Co", "Co", "Co", "Co", "Co", "Co", "Co", "Co", "Co", "Co", "Co", "Co", "Co", "Co", "Co", "Co", "Co", "Co", "Co", "Co", "Co", "Co", "Co", "Co", "Co", "Co", "Co", "Co", "Co", "Co", "Co", "Co", "Co", "Co", "Co", "Co", "Co", "Co", "Co", "Co", "Co", "Co", "Co", "Co", "Co", "Co", "Co", "Co", "Co", "Co", "Co", "Co", "Co", "Co", "Co", "Co", "Co", "Co", "Co", "Co", "Co", "Co", "Co", "Co", "Co"], "cell": [[7.4136, 0.0, 0.0], [-1.2356, 7.573413, 0.0], [-1.215007, 3.408036, 18.323157]], "positions": [[-0.065186, 6.652288, 14.479337], [2.405466, 10.188245, 14.263563], [1.16927, 8.504614, 15.609543], [-0.066856, 4.399529, 15.425778], [2.40562, 10.316203, 16.714453], [1.169213, 6.213467, 16.562895], [-0.066007, 4.553936, 17.849619], [-0.067356, 8.035344, 17.678073], [2.38176, 2.972281, 0.651005], [2.38352, 6.442795, 0.482191], [1.148966, 4.788698, 1.773261], [-0.085723, 0.685543, 1.626364], [2.387477, 6.609087, 2.909045], [1.144517, 2.497748, 2.731402], [-0.083066, 0.812255, 4.078697], [2.380196, 4.336138, 3.859623], [3.644344, 8.345789, 13.242389], [1.165906, 4.818101, 13.295454], [-0.072884, 2.94963, 12.081929], [-0.07435, 6.534591, 12.075549], [1.156604, 4.800233, 10.869134], [1.148194, 8.320415, 10.916432], [2.390931, 6.625632, 9.667626], [1.149832, 2.581661, 9.906729], [1.128743, 8.467735, 8.570512], [-0.082505, 4.376127, 8.732201], [1.146363, 2.688552, 7.484234], [1.11095, 6.138695, 7.556424], [2.377898, 4.474548, 6.299569], [2.386909, 8.034285, 6.293045], [1.111372, 6.117, 5.016548], [1.139875, 2.656882, 5.137558], [2.406699, 6.648643, 14.481886], [4.878212, 10.18856, 14.257833], [3.64031, 8.505308, 15.610317], [2.404095, 4.396705, 15.426585], [4.877457, 10.316126, 16.709153], [3.641273, 6.213207, 16.563461], [2.406304, 4.560227, 17.845327], [2.405559, 8.029797, 17.682056], [4.860159, 2.970511, 0.651363], [4.859564, 6.444258, 0.479474], [3.622356, 4.793699, 1.772102], [2.38325, 0.678569, 1.615927], [4.863416, 6.601779, 2.906639], [3.622582, 2.500585, 2.712939], [2.361637, 0.854505, 4.012286], [4.8681, 4.342014, 3.86352], [-1.29649, 8.348985, 13.224371], [3.639599, 4.817448, 13.294486], [2.395153, 2.957263, 12.0877], [2.395722, 6.530443, 12.077043], [3.629772, 4.810748, 10.872999], [3.622549, 8.319503, 10.919474], [4.862652, 6.616565, 9.666237], [3.625772, 2.595389, 9.936621], [3.651995, 8.464369, 8.570984], [2.385966, 4.378546, 8.7378], [3.624996, 2.75779, 7.535593], [3.66648, 6.135236, 7.553949], [4.880887, 4.454702, 6.29786], [4.952416, 8.018373, 6.292527], [3.661108, 6.1119, 5.018969], [3.620479, 2.742263, 5.087356], [4.878536, 6.65084, 14.480054], [-0.06757, 10.18767, 14.259782], [-1.301567, 8.502264, 15.605132], [4.875314, 4.398347, 15.427576], [-0.065657, 10.316306, 16.711603], [-1.3013, 6.213734, 16.56448], [4.879175, 4.554559, 17.848925], [4.878531, 8.034608, 17.67633], [-0.084523, 2.967029, 0.65105], [-0.087603, 6.446965, 0.477472], [6.094424, 4.78698, 1.769545], [4.858549, 0.676823, 1.615641], [-0.091875, 6.598884, 2.905093], [6.097788, 2.493103, 2.730408], [4.881526, 0.850644, 4.01255], [-0.087828, 4.336699, 3.866438], [1.17672, 8.348459, 13.239599], [6.111368, 4.818341, 13.295954], [4.871957, 2.953677, 12.089005], [4.872286, 6.534588, 12.077582], [6.099598, 4.801168, 10.871162], [-1.321356, 8.317112, 10.891116], [-0.086217, 6.614477, 9.666689], [6.099435, 2.577734, 9.908746], [-1.314198, 8.414356, 8.482924], [4.871196, 4.381468, 8.732965], [6.111095, 2.67769, 7.484243], [6.097413, 6.177746, 7.520749], [-0.091632, 4.454835, 6.296445], [-0.180957, 8.028429, 6.292955], [6.095124, 6.166274, 5.057205], [6.106966, 2.647099, 5.135836]]}}, {"cell": "(10-13) twin boundary with one Sb", "site": "in place of one Co, 0.1 Å from site 1, with like sites only 2.33 Å apart, 11 neighbours at 2.46–2.59 Å and the next at 3.37", "energy_from_the_grain_eV": -0.16, "dft_version": "0.2.0", "k_mesh": [5, 4, 2], "energy_eV": -493990.74014716357, "stress_GPa": [[-0.6893, -0.0207, 0.0426], [-0.0207, -2.2697, 0.4884], [0.0426, 0.4884, -3.0534]], "total_site_moment_bohr_magnetons": 179.29, "start_made_by": "relaxation in the learned potential PET-OMat", "start_angstrom": {"symbols": ["Co", "Co", "Co", "Co", "Co", "Co", "Co", "Co", "Co", "Co", "Co", "Co", "Co", "Co", "Co", "Co", "Co", "Co", "Co", "Co", "Co", "Co", "Co", "Co", "Co", "Co", "Co", "Co", "Co", "Co", "Co", "Co", "Co", "Co", "Co", "Co", "Co", "Co", "Co", "Co", "Co", "Co", "Co", "Co", "Co", "Co", "Co", "Co", "Co", "Co", "Co", "Co", "Co", "Co", "Co", "Co", "Co", "Co", "Co", "Co", "Co", "Co", "Co", "Sb", "Co", "Co", "Co", "Co", "Co", "Co", "Co", "Co", "Co", "Co", "Co", "Co", "Co", "Co", "Co", "Co", "Co", "Co", "Co", "Co", "Co", "Co", "Co", "Co", "Co", "Co", "Co", "Co", "Co", "Co", "Co", "Co"], "cell": [[7.4136, 0.0, 0.0], [-1.2356, 7.573413, 0.0], [-1.215007, 3.408036, 18.323157]], "positions": [[-0.065676, 6.658651, 14.479369], [2.404279, 10.196797, 14.247062], [1.169185, 8.501419, 15.611477], [-0.067521, 4.403321, 15.416313], [2.405178, 10.311681, 16.717782], [1.169383, 6.219242, 16.547018], [-0.066947, 4.547285, 17.856742], [-0.067588, 8.03922, 17.662894], [2.378574, 2.958913, 0.653945], [2.384543, 6.448027, 0.470739], [1.14559, 4.778075, 1.772978], [-0.085593, 0.689774, 1.618154], [2.384301, 6.595961, 2.919106], [1.147522, 2.501368, 2.727443], [-0.083636, 0.790291, 4.094608], [2.349962, 4.395827, 3.828848], [3.643649, 8.362256, 13.216614], [1.165667, 4.835756, 13.30442], [-0.07318, 2.968384, 12.073857], [-0.073893, 6.554664, 12.067097], [1.15464, 4.81463, 10.862082], [1.147109, 8.332474, 10.893562], [2.390727, 6.62906, 9.659822], [1.157842, 2.59587, 9.907352], [1.152449, 8.405496, 8.47509], [-0.08072, 4.379201, 8.725619], [1.1568, 2.673723, 7.48693], [1.13917, 6.185654, 7.536065], [2.343415, 4.502544, 6.363345], [2.391101, 7.916766, 6.353597], [1.144784, 6.156151, 5.058956], [1.05686, 2.64311, 5.136468], [2.405803, 6.65799, 14.479469], [4.87619, 10.196609, 14.245456], [3.639728, 8.500886, 15.611251], [2.40354, 4.402415, 15.417004], [4.876138, 10.310519, 16.715127], [3.640926, 6.218408, 16.547199], [2.405505, 4.548731, 17.858586], [2.404981, 8.037733, 17.665152], [4.862804, 2.95858, 0.653588], [4.85747, 6.447152, 0.470656], [3.621525, 4.774779, 1.782014], [2.381641, 0.680904, 1.608617], [4.860585, 6.590618, 2.916796], [3.621593, 2.496747, 2.644908], [2.330546, 0.73438, 4.06164], [4.893737, 4.394927, 3.828961], [-1.298551, 8.363403, 13.211989], [3.637739, 4.835602, 13.306337], [2.393838, 2.973142, 12.084695], [2.396633, 6.553957, 12.067566], [3.630977, 4.821513, 10.869373], [3.627291, 8.333838, 10.896168], [4.864548, 6.626752, 9.659317], [3.628611, 2.594706, 9.952284], [3.631913, 8.404535, 8.472971], [2.384574, 4.403318, 8.758423], [3.629673, 2.702318, 7.64088], [3.634625, 6.179757, 7.541463], [4.909573, 4.500731, 6.360053], [4.86174, 8.021307, 6.292099], [3.624696, 6.138708, 5.061914], [3.619612, 2.589373, 5.192129], [4.877918, 6.658462, 14.479972], [-0.067998, 10.196901, 14.246032], [-1.301745, 8.501379, 15.608568], [4.875804, 4.403144, 15.416475], [-0.066369, 10.311785, 16.717214], [-1.301497, 6.220419, 16.550603], [4.878952, 4.546081, 17.857702], [4.877243, 8.038813, 17.661328], [-0.085973, 2.957405, 0.667086], [-0.089199, 6.449653, 0.469733], [6.095626, 4.770359, 1.769026], [4.858707, 0.68015, 1.608202], [-0.087456, 6.585915, 2.91537], [6.092869, 2.497927, 2.728695], [4.911915, 0.725634, 4.067848], [-0.088622, 4.365963, 3.855233], [1.172856, 8.362899, 13.216086], [6.109885, 4.835359, 13.304521], [4.873134, 2.973056, 12.084947], [4.871933, 6.554131, 12.067994], [6.105315, 4.813944, 10.862536], [-1.316383, 8.335713, 10.885907], [-0.082983, 6.614785, 9.656712], [6.09878, 2.594141, 9.907536], [-1.314593, 8.415982, 8.469057], [4.876086, 4.400846, 8.756916], [6.100813, 2.668963, 7.484541], [6.104258, 6.201879, 7.524185], [-0.085524, 4.455766, 6.301101], [-0.086761, 8.034435, 6.293945], [6.097763, 6.176213, 5.059293], [6.181811, 2.636948, 5.136472]]}, "relaxed_by_dft_angstrom": {"symbols": ["Co", "Co", "Co", "Co", "Co", "Co", "Co", "Co", "Co", "Co", "Co", "Co", "Co", "Co", "Co", "Co", "Co", "Co", "Co", "Co", "Co", "Co", "Co", "Co", "Co", "Co", "Co", "Co", "Co", "Co", "Co", "Co", "Co", "Co", "Co", "Co", "Co", "Co", "Co", "Co", "Co", "Co", "Co", "Co", "Co", "Co", "Co", "Co", "Co", "Co", "Co", "Co", "Co", "Co", "Co", "Co", "Co", "Co", "Co", "Co", "Co", "Co", "Co", "Sb", "Co", "Co", "Co", "Co", "Co", "Co", "Co", "Co", "Co", "Co", "Co", "Co", "Co", "Co", "Co", "Co", "Co", "Co", "Co", "Co", "Co", "Co", "Co", "Co", "Co", "Co", "Co", "Co", "Co", "Co", "Co", "Co"], "cell": [[7.4136, 0.0, 0.0], [-1.2356, 7.573413, 0.0], [-1.215007, 3.408036, 18.323157]], "positions": [[-0.067213, 6.651763, 14.480031], [2.404517, 10.190598, 14.245261], [1.167938, 8.493205, 15.611462], [-0.06806, 4.399464, 15.415657], [2.405512, 10.304143, 16.720171], [1.169353, 6.215766, 16.543899], [-0.06695, 4.543237, 17.857924], [-0.068721, 8.041265, 17.658114], [2.378108, 2.952266, 0.657565], [2.38247, 6.448326, 0.463356], [1.14613, 4.772874, 1.779543], [-0.085465, 0.689734, 1.619917], [2.383213, 6.58085, 2.923302], [1.148733, 2.506823, 2.726022], [-0.083013, 0.791737, 4.091938], [2.358753, 4.396402, 3.824344], [3.643142, 8.353423, 13.218523], [1.166278, 4.82803, 13.302422], [-0.073276, 2.959871, 12.075589], [-0.073992, 6.55015, 12.066911], [1.153924, 4.808322, 10.868581], [1.145955, 8.328993, 10.892065], [2.391531, 6.626924, 9.651323], [1.156756, 2.599268, 9.914271], [1.149372, 8.417076, 8.471361], [-0.082606, 4.381298, 8.728431], [1.146177, 2.679875, 7.479493], [1.139966, 6.196861, 7.534507], [2.337847, 4.508697, 6.363305], [2.391778, 7.903653, 6.356723], [1.146242, 6.176806, 5.05862], [1.052243, 2.652792, 5.142332], [2.405592, 6.649244, 14.478864], [4.87561, 10.191288, 14.245782], [3.640516, 8.492872, 15.611757], [2.403548, 4.396496, 15.415845], [4.876565, 10.30613, 16.715984], [3.638997, 6.215243, 16.543202], [2.40489, 4.543043, 17.859313], [2.404957, 8.035673, 17.660262], [4.863323, 2.950739, 0.656005], [4.859824, 6.449905, 0.467451], [3.621118, 4.773811, 1.783428], [2.382456, 0.675512, 1.609613], [4.865562, 6.585267, 2.927426], [3.622035, 2.511436, 2.635276], [2.332717, 0.747188, 4.065381], [4.886192, 4.401826, 3.823263], [-1.298948, 8.356477, 13.209828], [3.638091, 4.824748, 13.304971], [2.394174, 2.968209, 12.088974], [2.396271, 6.548109, 12.062387], [3.629491, 4.81499, 10.868197], [3.626697, 8.328081, 10.893955], [4.862195, 6.623981, 9.655684], [3.627145, 2.589693, 9.959477], [3.634817, 8.419986, 8.471087], [2.384545, 4.404356, 8.758521], [3.628756, 2.718754, 7.653213], [3.634006, 6.190057, 7.539853], [4.913944, 4.510032, 6.358562], [4.866907, 8.027337, 6.287842], [3.622934, 6.159118, 5.059495], [3.624709, 2.600445, 5.198675], [4.877768, 6.651012, 14.479634], [-0.068061, 10.190886, 14.245418], [-1.302902, 8.496049, 15.604392], [4.874339, 4.399445, 15.414676], [-0.067249, 10.306948, 16.716517], [-1.302448, 6.216755, 16.550734], [4.8788, 4.542811, 17.859385], [4.877349, 8.039901, 17.656839], [-0.085618, 2.954141, 0.664765], [-0.089484, 6.449571, 0.471866], [6.096883, 4.764255, 1.776143], [4.858599, 0.674948, 1.604819], [-0.088578, 6.589702, 2.915854], [6.091124, 2.501396, 2.726791], [4.910569, 0.738543, 4.067698], [-0.088056, 4.379175, 3.861349], [1.173913, 8.354603, 13.217324], [6.110195, 4.828226, 13.301123], [4.873311, 2.967104, 12.089261], [4.871857, 6.547556, 12.06545], [6.104835, 4.806988, 10.869876], [-1.317053, 8.33279, 10.880966], [-0.081909, 6.612705, 9.656839], [6.097021, 2.596254, 9.913133], [-1.314817, 8.418814, 8.466443], [4.874644, 4.401401, 8.757936], [6.112164, 2.674656, 7.472817], [6.103368, 6.207208, 7.52624], [-0.084264, 4.48237, 6.30993], [-0.091381, 8.04067, 6.289331], [6.099306, 6.197927, 5.064581], [6.194247, 2.645627, 5.13961]]}}, {"cell": "(10-13) twin boundary with one Sb", "site": "in place of one Co, 0.0 Å from site 2, with like sites only 2.47 Å apart, 12 neighbours at 2.53–2.68 Å and the next at 3.45", "energy_from_the_grain_eV": -0.087, "dft_version": "0.2.0", "k_mesh": [5, 4, 2], "energy_eV": -493990.657783228, "stress_GPa": [[-0.7453, -0.0118, 0.0473], [-0.0118, -2.1509, 0.6695], [0.0473, 0.6695, -3.3058]], "total_site_moment_bohr_magnetons": 179.37, "start_made_by": "relaxation in the learned potential PET-OMat", "start_angstrom": {"symbols": ["Co", "Co", "Co", "Co", "Co", "Co", "Co", "Co", "Co", "Co", "Co", "Co", "Co", "Co", "Co", "Co", "Co", "Co", "Co", "Co", "Co", "Co", "Co", "Co", "Co", "Co", "Co", "Co", "Co", "Co", "Co", "Co", "Co", "Co", "Co", "Co", "Co", "Co", "Co", "Co", "Co", "Co", "Co", "Co", "Co", "Co", "Co", "Co", "Co", "Co", "Co", "Co", "Co", "Co", "Co", "Co", "Sb", "Co", "Co", "Co", "Co", "Co", "Co", "Co", "Co", "Co", "Co", "Co", "Co", "Co", "Co", "Co", "Co", "Co", "Co", "Co", "Co", "Co", "Co", "Co", "Co", "Co", "Co", "Co", "Co", "Co", "Co", "Co", "Co", "Co", "Co", "Co", "Co", "Co", "Co", "Co"], "cell": [[7.4136, 0.0, 0.0], [-1.2356, 7.573413, 0.0], [-1.215007, 3.408036, 18.323157]], "positions": [[-0.065048, 6.663948, 14.486253], [2.402704, 10.198607, 14.265145], [1.169459, 8.50226, 15.621729], [-0.066565, 4.407034, 15.428337], [2.403938, 10.31359, 16.731789], [1.167775, 6.221687, 16.562488], [-0.065156, 4.548324, 17.869558], [-0.066482, 8.038857, 17.677585], [2.38371, 2.9581, 0.67464], [2.383029, 6.447725, 0.482844], [1.148777, 4.775075, 1.79085], [-0.086015, 0.683965, 1.620312], [2.385312, 6.59089, 2.924376], [1.149475, 2.498406, 2.731915], [-0.07993, 0.796121, 4.083697], [2.381519, 4.3344, 3.862967], [3.643276, 8.36167, 13.260016], [1.164448, 4.836349, 13.314816], [-0.07106, 2.969503, 12.096969], [-0.070757, 6.559363, 12.068991], [1.160224, 4.813697, 10.865877], [1.14458, 8.334887, 10.887], [2.353127, 6.567649, 9.694652], [1.155532, 2.603521, 9.913824], [1.076673, 8.412466, 8.448787], [-0.069627, 4.402373, 8.729027], [1.156446, 2.688795, 7.4754], [1.152862, 6.186536, 7.504435], [2.377413, 4.44146, 6.273132], [2.343364, 8.009582, 6.171477], [1.147329, 6.160303, 5.030652], [1.143339, 2.624258, 5.142986], [2.403129, 6.65827, 14.498697], [4.876632, 10.199777, 14.263872], [3.640119, 8.501883, 15.641851], [2.402576, 4.404348, 15.430188], [4.877215, 10.31342, 16.730628], [3.640382, 6.219978, 16.56505], [2.404704, 4.549224, 17.870267], [2.402114, 8.037089, 17.682029], [4.85617, 2.959214, 0.674797], [4.855782, 6.446498, 0.482542], [3.619552, 4.776678, 1.792158], [2.384287, 0.683932, 1.620805], [4.857074, 6.591508, 2.923991], [3.620025, 2.496071, 2.725347], [2.379267, 0.800014, 4.082986], [4.856226, 4.336974, 3.857688], [-1.300682, 8.366264, 13.215965], [3.636512, 4.83761, 13.32067], [2.396059, 2.976658, 12.094351], [2.39624, 6.552863, 12.088197], [3.630298, 4.827209, 10.87225], [3.625856, 8.357125, 11.001292], [4.900341, 6.558532, 9.690743], [3.598921, 2.64909, 9.973323], [3.628439, 8.398248, 8.440645], [2.383676, 4.386552, 8.73006], [3.567933, 2.746088, 7.446819], [3.628972, 6.073334, 7.471352], [4.869042, 4.430683, 6.271517], [4.904976, 8.007219, 6.172475], [3.62229, 6.157921, 5.040341], [3.620312, 2.632662, 5.12341], [4.879356, 6.658531, 14.499765], [-0.066933, 10.195701, 14.261139], [-1.302782, 8.502319, 15.621162], [4.875566, 4.404644, 15.43046], [-0.066776, 10.312183, 16.729001], [-1.299871, 6.221419, 16.562729], [4.877456, 4.548885, 17.870267], [4.878494, 8.036964, 17.681795], [-0.085105, 2.957764, 0.67477], [-0.086863, 6.447759, 0.482308], [6.092628, 4.77484, 1.792101], [4.85619, 0.682823, 1.619514], [-0.08606, 6.587524, 2.921805], [6.092679, 2.495959, 2.727355], [4.856727, 0.800858, 4.07896], [-0.084875, 4.331075, 3.865234], [1.174611, 8.367754, 13.216549], [6.112372, 4.839126, 13.316593], [4.870153, 2.983809, 12.104033], [4.869172, 6.55521, 12.091044], [6.100828, 4.829678, 10.866992], [-1.311497, 8.330513, 10.884469], [-0.077646, 6.615592, 9.646965], [6.132939, 2.648373, 9.974246], [-1.234062, 8.406385, 8.447742], [4.868275, 4.367074, 8.718521], [6.168337, 2.744198, 7.451324], [6.100743, 6.176253, 7.507872], [-0.080358, 4.456472, 6.286837], [-0.083142, 8.024898, 6.265695], [6.096336, 6.152263, 5.037295], [6.08974, 2.629801, 5.126905]]}, "relaxed_by_dft_angstrom": {"symbols": ["Co", "Co", "Co", "Co", "Co", "Co", "Co", "Co", "Co", "Co", "Co", "Co", "Co", "Co", "Co", "Co", "Co", "Co", "Co", "Co", "Co", "Co", "Co", "Co", "Co", "Co", "Co", "Co", "Co", "Co", "Co", "Co", "Co", "Co", "Co", "Co", "Co", "Co", "Co", "Co", "Co", "Co", "Co", "Co", "Co", "Co", "Co", "Co", "Co", "Co", "Co", "Co", "Co", "Co", "Co", "Co", "Sb", "Co", "Co", "Co", "Co", "Co", "Co", "Co", "Co", "Co", "Co", "Co", "Co", "Co", "Co", "Co", "Co", "Co", "Co", "Co", "Co", "Co", "Co", "Co", "Co", "Co", "Co", "Co", "Co", "Co", "Co", "Co", "Co", "Co", "Co", "Co", "Co", "Co", "Co", "Co"], "cell": [[7.4136, 0.0, 0.0], [-1.2356, 7.573413, 0.0], [-1.215007, 3.408036, 18.323157]], "positions": [[-0.064983, 6.655761, 14.487865], [2.402983, 10.188899, 14.264384], [1.169418, 8.494253, 15.620368], [-0.066306, 4.402245, 15.425805], [2.403579, 10.311359, 16.730756], [1.166629, 6.219478, 16.561879], [-0.065055, 4.547404, 17.866686], [-0.066563, 8.039896, 17.676524], [2.383581, 2.959248, 0.674121], [2.382883, 6.450805, 0.482539], [1.149018, 4.780834, 1.791793], [-0.084067, 0.691601, 1.62078], [2.384586, 6.602048, 2.923804], [1.150386, 2.51268, 2.72864], [-0.080743, 0.809086, 4.085789], [2.38167, 4.347392, 3.85851], [3.64389, 8.344793, 13.276222], [1.164837, 4.823396, 13.314145], [-0.068366, 2.952797, 12.092538], [-0.070386, 6.551033, 12.066056], [1.155395, 4.799696, 10.873684], [1.14938, 8.319768, 10.87959], [2.350749, 6.563345, 9.700282], [1.153749, 2.594439, 9.909436], [1.07276, 8.417994, 8.448587], [-0.072284, 4.402721, 8.726507], [1.154102, 2.706094, 7.468081], [1.156715, 6.195976, 7.505912], [2.376062, 4.453778, 6.272642], [2.336418, 8.027523, 6.179615], [1.149224, 6.175062, 5.02976], [1.142984, 2.638434, 5.13825], [2.400348, 6.646687, 14.501712], [4.876316, 10.19238, 14.26213], [3.639876, 8.490844, 15.65023], [2.401626, 4.395882, 15.431032], [4.878258, 10.310725, 16.729222], [3.639742, 6.215792, 16.565046], [2.403487, 4.548918, 17.869111], [2.400868, 8.038025, 17.681618], [4.85653, 2.961652, 0.675209], [4.856633, 6.449022, 0.482367], [3.620304, 4.783514, 1.792293], [2.38313, 0.691226, 1.621126], [4.858743, 6.604547, 2.920735], [3.621582, 2.505609, 2.722912], [2.381519, 0.813414, 4.084264], [4.858304, 4.356869, 3.852799], [-1.302838, 8.35277, 13.214341], [3.63565, 4.818709, 13.325281], [2.392024, 2.959528, 12.090925], [2.399433, 6.53541, 12.093194], [3.628115, 4.794518, 10.886274], [3.626415, 8.344243, 11.020416], [4.90182, 6.552139, 9.695104], [3.6094, 2.631852, 9.973154], [3.62864, 8.404066, 8.44887], [2.386164, 4.388672, 8.73388], [3.56035, 2.743312, 7.43932], [3.629073, 6.084634, 7.449687], [4.868434, 4.443922, 6.270797], [4.911363, 8.021393, 6.181968], [3.622239, 6.17367, 5.03482], [3.624931, 2.654547, 5.107843], [4.881881, 6.646782, 14.503589], [-0.067093, 10.18371, 14.257202], [-1.303717, 8.493158, 15.620038], [4.87506, 4.397643, 15.432119], [-0.067266, 10.308039, 16.727208], [-1.299527, 6.219406, 16.563057], [4.878385, 4.5491, 17.869232], [4.879661, 8.038343, 17.681813], [-0.084891, 2.95912, 0.674621], [-0.08668, 6.451673, 0.481511], [6.094023, 4.780419, 1.793402], [4.855563, 0.690993, 1.611557], [-0.084985, 6.596629, 2.923112], [6.092147, 2.503664, 2.725855], [4.857318, 0.81167, 4.080907], [-0.082878, 4.344642, 3.862005], [1.177481, 8.354282, 13.215198], [6.114789, 4.828782, 13.315482], [4.872092, 2.974622, 12.126116], [4.865699, 6.538989, 12.096725], [6.105328, 4.812985, 10.868481], [-1.317608, 8.312068, 10.875067], [-0.078656, 6.601953, 9.647058], [6.120636, 2.638611, 9.977539], [-1.230761, 8.412023, 8.447392], [4.866028, 4.365672, 8.719462], [6.170541, 2.745352, 7.445544], [6.096474, 6.188205, 7.509412], [-0.078927, 4.47153, 6.285387], [-0.082545, 8.044232, 6.270645], [6.094817, 6.168297, 5.03847], [6.091632, 2.650058, 5.115838]]}}, {"cell": "clean Σ7(0001) twist boundary", "dft_version": "0.2.0", "k_mesh": [5, 5, 2], "energy_eV": -431046.17620130535, "stress_GPa": [[-1.3442, -0.006, 0.0108], [-0.006, -1.329, -0.0313], [0.0108, -0.0313, -3.2466]], "total_site_moment_bohr_magnetons": 160.09, "start_made_by": "relaxation in the learned potential PET-OMat", "start_angstrom": {"symbols": ["Co", "Co", "Co", "Co", "Co", "Co", "Co", "Co", "Co", "Co", "Co", "Co", "Co", "Co", "Co", "Co", "Co", "Co", "Co", "Co", "Co", "Co", "Co", "Co", "Co", "Co", "Co", "Co", "Co", "Co", "Co", "Co", "Co", "Co", "Co", "Co", "Co", "Co", "Co", "Co", "Co", "Co", "Co", "Co", "Co", "Co", "Co", "Co", "Co", "Co", "Co", "Co", "Co", "Co", "Co", "Co", "Co", "Co", "Co", "Co", "Co", "Co", "Co", "Co", "Co", "Co", "Co", "Co", "Co", "Co", "Co", "Co", "Co", "Co", "Co", "Co", "Co", "Co", "Co", "Co", "Co", "Co", "Co", "Co"], "cell": [[6.178, 2.140122, 0.0], [1.2356, 6.420366, 0.0], [1.2356, -3.56687, 24.167073]], "positions": [[3.109958, 3.232717, 21.205928], [8.099019, 4.728176, 19.216501], [3.102737, -1.06841, 21.168282], [1.842533, -1.735277, 19.167559], [4.30839, 1.082923, 21.205928], [3.066512, 0.329176, 19.167559], [5.570951, 3.195693, 21.205928], [4.329766, 2.503778, 19.193029], [5.565366, -1.063092, 21.180393], [5.607125, 4.547676, 19.216501], [6.792076, 1.072266, 21.168282], [5.461155, 0.375604, 19.216501], [8.036886, 3.227232, 21.168282], [6.844653, 2.497068, 19.167559], [0.62075, 0.366037, 1.018913], [8.038783, 4.641519, 23.182431], [1.853599, 2.504658, 1.017459], [1.856845, -1.771724, 23.183884], [3.093213, 4.64079, 1.018913], [3.09092, 0.359794, 23.183884], [4.332936, 6.784751, 1.018913], [4.329766, 2.503778, 23.198662], [4.329766, 2.503778, 1.002681], [4.326596, -1.777195, 23.182431], [5.568612, 4.647761, 1.017459], [5.56632, 0.366766, 23.182431], [6.802687, 6.77928, 1.017459], [6.805933, 2.502897, 23.183884], [0.560513, 0.27938, 4.984842], [5.549575, 1.774838, 2.995415], [1.814879, 2.510487, 5.033784], [0.622646, 1.780323, 3.033061], [3.198378, 4.631952, 4.984842], [1.867456, 3.935289, 3.033061], [3.052408, 0.459879, 4.984842], [3.094166, 6.070648, 3.02095], [4.329766, 2.503778, 5.008314], [3.088582, 1.811862, 2.995415], [5.593021, 4.678379, 5.033784], [4.351142, 3.924633, 2.995415], [6.816999, 6.742833, 5.033784], [5.556796, 6.075965, 3.033061], [1.35106, -1.677017, 15.078952], [6.196111, 0.234161, 17.068379], [4.862754, 3.838095, 15.116598], [3.460077, 3.582513, 17.117321], [7.140845, 2.893567, 15.078952], [5.698824, 2.717583, 17.117321], [3.261794, -0.125582, 15.078952], [1.858566, -0.349718, 17.091851], [6.800966, 5.357274, 15.104486], [4.126539, -1.165478, 17.068379], [2.90772, 2.2982, 15.116598], [7.609048, 4.162406, 17.068379], [5.218825, 1.375039, 15.116598], [3.830398, 1.211237, 17.117321], [2.564355, 4.742569, 11.098894], [6.095178, 0.264987, 13.102449], [4.855951, 3.824851, 11.100347], [3.448776, 3.620003, 13.100996], [7.151322, 2.913273, 11.098894], [5.736941, 2.708625, 13.100996], [3.273622, -0.144509, 11.098894], [1.858566, -0.349718, 13.086218], [6.800966, 5.357274, 11.115126], [5.38591, 5.152064, 13.102449], [2.922591, 2.298931, 11.100347], [1.508211, 2.094282, 13.102449], [5.210756, 1.387552, 11.100347], [3.803581, 1.182705, 13.100996], [2.463421, 4.773394, 7.132964], [7.308473, 6.684573, 9.122391], [4.829134, 3.796319, 7.084023], [3.440708, 3.632517, 9.084745], [1.050484, 0.84515, 7.132964], [5.751812, 2.709356, 9.084745], [4.532993, 6.173033, 7.132964], [1.858566, -0.349718, 9.096857], [6.800966, 5.357274, 7.109492], [5.397738, 5.133138, 9.122391], [2.960709, 2.289972, 7.084023], [1.518688, 2.113989, 9.122391], [5.199456, 1.425042, 7.084023], [3.796779, 1.169461, 9.084745]]}, "relaxed_by_dft_angstrom": {"symbols": ["Co", "Co", "Co", "Co", "Co", "Co", "Co", "Co", "Co", "Co", "Co", "Co", "Co", "Co", "Co", "Co", "Co", "Co", "Co", "Co", "Co", "Co", "Co", "Co", "Co", "Co", "Co", "Co", "Co", "Co", "Co", "Co", "Co", "Co", "Co", "Co", "Co", "Co", "Co", "Co", "Co", "Co", "Co", "Co", "Co", "Co", "Co", "Co", "Co", "Co", "Co", "Co", "Co", "Co", "Co", "Co", "Co", "Co", "Co", "Co", "Co", "Co", "Co", "Co", "Co", "Co", "Co", "Co", "Co", "Co", "Co", "Co", "Co", "Co", "Co", "Co", "Co", "Co", "Co", "Co", "Co", "Co", "Co", "Co"], "cell": [[6.178, 2.140122, 0.0], [1.2356, 6.420366, 0.0], [1.2356, -3.56687, 24.167073]], "positions": [[3.113488, 3.237392, 21.178122], [8.104955, 4.732617, 19.207993], [3.109112, -1.064983, 21.14821], [1.845696, -1.74068, 19.164713], [4.302576, 1.083643, 21.178122], [3.06961, 0.334617, 19.164713], [5.573234, 3.190298, 21.178122], [4.329766, 2.503778, 19.206269], [5.565366, -1.063092, 21.175832], [5.608003, 4.540315, 19.207993], [6.791856, 1.065032, 21.14821], [5.454341, 0.378523, 19.207993], [8.030731, 3.231041, 21.14821], [6.838393, 2.497031, 19.164713], [0.619379, 0.366729, 1.002921], [8.040153, 4.640826, 23.198422], [1.853692, 2.502887, 0.995248], [1.855358, -1.77269, 23.206095], [3.093298, 4.639257, 1.002921], [3.0925, 0.358989, 23.206095], [4.334221, 6.785591, 1.002921], [4.329766, 2.503778, 23.218346], [4.329766, 2.503778, 0.982997], [4.325311, -1.778036, 23.198422], [5.567032, 4.648567, 0.995248], [5.566234, 0.368299, 23.198422], [6.804175, 6.780246, 0.995248], [6.805841, 2.504668, 23.206095], [0.554578, 0.274939, 4.99335], [5.546044, 1.770163, 3.023222], [1.821139, 2.510525, 5.03663], [0.628802, 1.776515, 3.053133], [3.205192, 4.629032, 4.99335], [1.867677, 3.942524, 3.053133], [3.051529, 0.467241, 4.99335], [3.094166, 6.070648, 3.025511], [4.329766, 2.503778, 4.995074], [3.086298, 1.817257, 3.023222], [5.589923, 4.672939, 5.03663], [4.356956, 3.923913, 3.023222], [6.813837, 6.748235, 5.03663], [5.55042, 6.072539, 3.053133], [1.356725, -1.678507, 15.106758], [6.203522, 0.234343, 17.076887], [4.869883, 3.839346, 15.13667], [3.459219, 3.588715, 17.120167], [7.136722, 2.889405, 15.106758], [5.704623, 2.715225, 17.120167], [3.260251, -0.119931, 15.106758], [1.858566, -0.349718, 17.078611], [6.800966, 5.357274, 15.109048], [4.122676, -1.15915, 17.076887], [2.903072, 2.303748, 15.13667], [7.6055, 4.155896, 17.076887], [5.216344, 1.368239, 15.13667], [3.825457, 1.207394, 17.120167], [2.563706, 4.741177, 11.114885], [6.095826, 0.266379, 13.086458], [4.854928, 3.8263, 11.122559], [3.44701, 3.619842, 13.078785], [7.15044, 2.914531, 11.114885], [5.737685, 2.710235, 13.078785], [3.275152, -0.144374, 11.114885], [1.858566, -0.349718, 13.066533], [6.800966, 5.357274, 11.13481], [5.384381, 5.15193, 13.086458], [2.921848, 2.29732, 11.122559], [1.509092, 2.093025, 13.086458], [5.212523, 1.387713, 11.122559], [3.804604, 1.181256, 13.078785], [2.45601, 4.773212, 7.124457], [7.302807, 6.686062, 9.094585], [4.834076, 3.800162, 7.081176], [3.443188, 3.639317, 9.064674], [1.054032, 0.851659, 7.124457], [5.756461, 2.703808, 9.064674], [4.536856, 6.166706, 7.124457], [1.858566, -0.349718, 9.092295], [6.800966, 5.357274, 7.122733], [5.399281, 5.127486, 9.094585], [2.95491, 2.292331, 7.081176], [1.52281, 2.118151, 9.094585], [5.200313, 1.418841, 7.081176], [3.78965, 1.168209, 9.064674]]}}, {"cell": "Σ7(0001) twist boundary with one Sb", "site": "in place of one Co, 0.4 Å from site 1, with like sites only 2.26 Å apart, 10 neighbours at 2.42–2.57 Å and the next at 3.32", "energy_from_the_grain_eV": -0.014, "dft_version": "0.2.0", "k_mesh": [5, 5, 2], "energy_eV": -432412.6586207678, "stress_GPa": [[-3.3302, -0.0004, 0.0221], [-0.0004, -3.3162, 0.0167], [0.0221, 0.0167, -5.3946]], "total_site_moment_bohr_magnetons": 156.58, "start_made_by": "relaxation in the learned potential PET-OMat", "start_angstrom": {"symbols": ["Co", "Co", "Co", "Co", "Co", "Co", "Co", "Co", "Co", "Co", "Co", "Co", "Co", "Co", "Co", "Co", "Co", "Co", "Co", "Co", "Co", "Co", "Co", "Co", "Co", "Co", "Co", "Co", "Sb", "Co", "Co", "Co", "Co", "Co", "Co", "Co", "Co", "Co", "Co", "Co", "Co", "Co", "Co", "Co", "Co", "Co", "Co", "Co", "Co", "Co", "Co", "Co", "Co", "Co", "Co", "Co", "Co", "Co", "Co", "Co", "Co", "Co", "Co", "Co", "Co", "Co", "Co", "Co", "Co", "Co", "Co", "Co", "Co", "Co", "Co", "Co", "Co", "Co", "Co", "Co", "Co", "Co", "Co", "Co"], "cell": [[6.178, 2.140122, 0.0], [1.2356, 6.420366, 0.0], [1.2356, -3.56687, 24.167073]], "positions": [[3.276504, 3.426428, 21.163499], [8.2385, 4.888538, 19.163995], [3.292164, -0.875562, 21.152897], [2.062769, -1.60995, 19.169659], [4.4786, 1.281506, 21.145163], [3.205918, 0.491051, 19.208696], [5.739784, 3.402237, 21.135379], [4.469154, 2.705472, 19.185744], [5.755519, -0.837143, 21.168411], [5.851706, 4.821713, 19.203032], [6.99512, 1.275679, 21.143113], [5.700856, 0.673256, 19.203032], [8.200323, 3.438403, 21.143113], [6.97351, 2.708339, 19.159659], [0.800402, 0.56895, 0.975563], [8.216916, 4.845578, 23.1827], [2.042717, 2.713883, 0.953307], [2.033869, -1.571864, 23.188919], [3.276732, 4.838786, 0.959526], [3.271131, 0.566629, 23.174251], [4.522747, 6.998718, 0.962464], [4.510419, 2.709646, 23.186392], [4.499649, 2.709291, 0.955834], [4.509713, -1.575255, 23.168032], [5.728135, 4.855843, 0.956245], [5.745084, 0.573167, 23.168032], [6.982829, 6.973802, 0.956245], [6.97968, 2.71015, 23.175273], [0.795838, 0.563816, 4.966954], [5.685641, 1.95345, 2.934732], [2.047749, 2.81288, 5.027805], [0.803491, 2.057271, 2.926997], [3.368195, 4.789791, 5.03347], [2.057863, 4.163083, 3.005778], [3.371568, 0.620494, 5.039541], [3.332414, 6.246059, 2.911483], [4.416053, 2.659714, 5.011721], [3.242613, 2.007595, 3.013513], [5.652479, 4.90677, 5.033876], [4.522196, 4.106496, 3.013513], [6.965731, 6.885442, 5.033876], [5.737796, 6.271823, 3.016588], [1.173183, -1.870983, 15.151835], [5.962859, -0.044055, 17.084598], [4.692877, 3.611765, 15.144102], [3.272119, 3.427958, 17.126761], [6.975651, 2.704218, 15.124555], [5.608931, 2.484684, 17.117446], [3.092726, -0.318786, 15.14201], [1.681774, -0.513282, 17.101362], [6.606621, 5.140089, 15.118763], [3.868637, -1.442256, 17.084598], [2.725408, 2.109427, 15.144102], [7.472865, 4.004744, 17.123111], [5.057947, 1.162566, 15.134277], [3.692826, 1.053634, 17.078933], [2.384816, 4.530518, 11.155454], [5.924414, 0.056908, 13.117085], [4.677128, 3.63673, 11.161675], [3.271208, 3.421593, 13.109455], [6.978891, 2.709637, 11.159931], [5.566178, 2.508261, 13.099884], [3.10257, -0.34828, 11.161245], [1.683645, -0.555731, 13.102411], [6.624002, 5.157941, 11.164938], [5.2088, 4.949207, 13.117085], [2.754561, 2.096462, 11.161675], [1.335122, 1.89272, 13.106104], [5.038042, 1.175654, 11.167466], [3.628246, 0.978714, 13.110865], [2.341964, 4.518224, 7.127396], [7.139467, 6.49913, 9.112713], [4.689445, 3.677128, 7.13306], [3.275454, 3.428555, 9.096224], [0.805322, 0.574767, 7.35823], [5.541189, 2.500098, 9.156593], [4.327964, 6.004938, 7.129899], [1.698963, -0.580252, 9.172106], [6.682826, 5.177425, 7.151648], [5.237833, 4.945136, 9.112713], [2.779244, 2.075934, 7.13306], [1.35194, 1.923666, 9.148859], [4.990846, 1.21049, 7.135563], [3.608366, 0.955703, 9.120447]]}, "relaxed_by_dft_angstrom": {"symbols": ["Co", "Co", "Co", "Co", "Co", "Co", "Co", "Co", "Co", "Co", "Co", "Co", "Co", "Co", "Co", "Co", "Co", "Co", "Co", "Co", "Co", "Co", "Co", "Co", "Co", "Co", "Co", "Co", "Sb", "Co", "Co", "Co", "Co", "Co", "Co", "Co", "Co", "Co", "Co", "Co", "Co", "Co", "Co", "Co", "Co", "Co", "Co", "Co", "Co", "Co", "Co", "Co", "Co", "Co", "Co", "Co", "Co", "Co", "Co", "Co", "Co", "Co", "Co", "Co", "Co", "Co", "Co", "Co", "Co", "Co", "Co", "Co", "Co", "Co", "Co", "Co", "Co", "Co", "Co", "Co", "Co", "Co", "Co", "Co"], "cell": [[6.178, 2.140122, 0.0], [1.2356, 6.420366, 0.0], [1.2356, -3.56687, 24.167073]], "positions": [[3.270729, 3.419622, 21.170603], [8.242067, 4.884115, 19.160947], [3.286445, -0.878113, 21.168589], [2.052874, -1.617159, 19.157786], [4.484465, 1.27373, 21.170582], [3.201763, 0.475108, 19.203852], [5.72898, 3.399904, 21.155654], [4.458885, 2.710322, 19.161933], [5.748312, -0.840371, 21.168204], [5.85464, 4.828405, 19.20342], [7.00071, 1.277368, 21.153981], [5.698158, 0.670694, 19.20612], [8.203732, 3.439449, 21.154389], [6.979158, 2.705069, 19.181971], [0.799704, 0.565492, 0.992898], [8.211486, 4.839352, 23.178986], [2.043276, 2.713151, 0.970822], [2.03086, -1.570836, 23.179049], [3.273253, 4.834998, 0.970207], [3.267838, 0.565966, 23.148342], [4.52303, 6.998122, 0.974059], [4.511466, 2.70682, 23.179003], [4.49583, 2.708623, 0.970178], [4.505974, -1.57753, 23.148173], [5.723313, 4.853729, 0.973876], [5.743711, 0.566282, 23.148179], [6.979668, 6.965288, 0.974314], [6.977158, 2.704894, 23.160149], [0.802524, 0.568383, 4.934262], [5.681359, 1.957941, 2.886831], [2.047656, 2.81358, 5.049247], [0.800148, 2.0653, 2.887288], [3.358526, 4.787109, 5.048572], [2.061041, 4.166668, 3.00731], [3.367843, 0.598826, 5.040408], [3.333055, 6.237377, 2.887379], [4.412717, 2.665771, 5.046538], [3.229719, 1.997856, 3.008067], [5.672058, 4.914373, 5.038176], [4.523174, 4.095436, 3.008412], [6.959461, 6.893335, 5.034754], [5.742151, 6.273432, 3.010254], [1.17413, -1.859687, 15.141451], [5.954678, -0.043983, 17.083492], [4.691852, 3.606682, 15.143239], [3.275946, 3.423302, 17.109092], [6.981514, 2.711554, 15.129864], [5.612352, 2.495972, 17.129329], [3.099815, -0.319064, 15.125071], [1.675871, -0.50572, 17.125241], [6.606425, 5.145123, 15.127032], [3.874301, -1.439344, 17.080994], [2.724994, 2.106957, 15.142861], [7.478232, 4.003885, 17.125532], [5.063527, 1.168795, 15.127522], [3.704745, 1.057661, 17.083597], [2.38774, 4.534577, 11.155984], [5.92445, 0.058264, 13.122287], [4.680322, 3.637297, 11.155907], [3.27527, 3.425039, 13.115761], [6.981552, 2.71134, 11.147804], [5.566899, 2.51326, 13.103905], [3.101538, -0.337907, 11.161543], [1.682915, -0.554672, 13.103644], [6.620195, 5.155667, 11.161456], [5.212339, 4.953718, 13.122345], [2.756789, 2.101177, 11.155763], [1.339815, 1.895795, 13.103647], [5.045582, 1.176103, 11.160895], [3.630782, 0.982878, 13.122273], [2.348156, 4.512066, 7.129166], [7.143456, 6.505628, 9.123267], [4.681451, 3.6762, 7.129483], [3.273883, 3.423346, 9.088843], [0.803365, 0.56777, 7.356927], [5.535563, 2.506923, 9.157796], [4.321984, 6.019146, 7.13771], [1.701632, -0.579483, 9.158534], [6.676683, 5.171533, 7.137999], [5.243396, 4.952156, 9.12438], [2.789757, 2.074726, 7.132906], [1.348387, 1.922325, 9.159272], [4.998383, 1.214638, 7.135748], [3.613363, 0.953451, 9.124933]]}}, {"cell": "Σ7(0001) twist boundary with one Sb", "site": "in place of one Co, 0.2 Å from site 2, with like sites only 2.35 Å apart, 13 neighbours at 2.44–3.14 Å and the next at 3.44", "energy_from_the_grain_eV": 0.12, "dft_version": "0.2.0", "k_mesh": [5, 5, 2], "energy_eV": -432412.52319457626, "stress_GPa": [[-3.451, -0.0551, -0.6358], [-0.0551, -3.3894, -0.6904], [-0.6358, -0.6904, -5.4261]], "total_site_moment_bohr_magnetons": 156.62, "start_made_by": "relaxation in the learned potential PET-OMat", "start_angstrom": {"symbols": ["Co", "Co", "Co", "Co", "Co", "Co", "Co", "Co", "Co", "Co", "Co", "Co", "Co", "Co", "Co", "Co", "Co", "Co", "Co", "Co", "Co", "Co", "Co", "Co", "Co", "Co", "Co", "Co", "Co", "Co", "Co", "Co", "Co", "Co", "Co", "Co", "Co", "Co", "Sb", "Co", "Co", "Co", "Co", "Co", "Co", "Co", "Co", "Co", "Co", "Co", "Co", "Co", "Co", "Co", "Co", "Co", "Co", "Co", "Co", "Co", "Co", "Co", "Co", "Co", "Co", "Co", "Co", "Co", "Co", "Co", "Co", "Co", "Co", "Co", "Co", "Co", "Co", "Co", "Co", "Co", "Co", "Co", "Co", "Co"], "cell": [[6.178, 2.140122, 0.0], [1.2356, 6.420366, 0.0], [1.2356, -3.56687, 24.167073]], "positions": [[3.05356, 3.121485, 21.168697], [8.068015, 4.598359, 19.231075], [3.046963, -1.181185, 21.130852], [1.777749, -1.826096, 19.182441], [4.245749, 0.968375, 21.158781], [3.04514, 0.247904, 19.15736], [5.517913, 3.077446, 21.158704], [4.294208, 2.419007, 19.206814], [5.499822, -1.189527, 21.159581], [5.533686, 4.444591, 19.171783], [6.719088, 0.944792, 21.146067], [5.40346, 0.237376, 19.196435], [7.968204, 3.101579, 21.137214], [6.781891, 2.380711, 19.153497], [0.527748, 0.209379, 0.962207], [7.960362, 4.508369, 23.168732], [1.772107, 2.358011, 0.958162], [1.777576, -1.904665, 23.184194], [2.991623, 4.489205, 0.963495], [3.012521, 0.224982, 23.177062], [4.226495, 6.641684, 0.966998], [4.253913, 2.367034, 23.187987], [4.237216, 2.341698, 0.953375], [4.245611, -1.912924, 23.170557], [5.47186, 4.498702, 0.966466], [5.485098, 0.228702, 23.177649], [6.7127, 6.642696, 0.956602], [6.724438, 2.371006, 23.186381], [0.519783, 0.063826, 5.044311], [5.455819, 1.629647, 3.010668], [1.80406, 2.332628, 5.036321], [0.566872, 1.589234, 2.934091], [2.938982, 4.37602, 4.964058], [1.724586, 3.773375, 3.006757], [2.84559, 0.286654, 4.998119], [2.981038, 5.88372, 2.990841], [4.193442, 2.258482, 5.018863], [2.987457, 1.644932, 3.015361], [5.470981, 4.499949, 5.014069], [4.199705, 3.738449, 2.93089], [6.709212, 6.687367, 5.046216], [5.442351, 5.965076, 2.938658], [1.423016, -1.566313, 15.128642], [6.247772, 0.380508, 17.101096], [4.939062, 3.966684, 15.143581], [3.526128, 3.681782, 17.12759], [7.205061, 3.006021, 15.121571], [5.746602, 2.826591, 17.112471], [3.325424, -0.005447, 15.126013], [1.901805, -0.258385, 17.083757], [6.870931, 5.489102, 15.122318], [4.196448, -1.054184, 17.092271], [2.973151, 2.421651, 15.151346], [7.64789, 4.277428, 17.057143], [5.275444, 1.491046, 15.157765], [3.849895, 1.28164, 17.137166], [2.658921, 4.902684, 11.155264], [6.17871, 0.405294, 13.114815], [4.955588, 3.977194, 11.164383], [3.528549, 3.757656, 13.104182], [7.252903, 3.066122, 11.159224], [5.818627, 2.844375, 13.104539], [3.374161, 0.010352, 11.152791], [1.943544, -0.214329, 13.097071], [6.907548, 5.510106, 11.166688], [5.469924, 5.290981, 13.108776], [3.017073, 2.445683, 11.166931], [1.589193, 2.23089, 13.115972], [5.311669, 1.530883, 11.159147], [3.8871, 1.31664, 13.107861], [2.639724, 5.005172, 7.148526], [7.429739, 6.846387, 9.106966], [4.926175, 3.943395, 7.302317], [3.528547, 3.805968, 9.148727], [1.168454, 0.982088, 7.126427], [5.884348, 2.852684, 9.135368], [4.733506, 6.441654, 7.19142], [1.990735, -0.175112, 9.131075], [6.946457, 5.518361, 7.191182], [5.512821, 5.304958, 9.146905], [3.027443, 2.508935, 7.123041], [1.627691, 2.262997, 9.131592], [5.351976, 1.57189, 7.115569], [3.908655, 1.36288, 9.110374]]}, "relaxed_by_dft_angstrom": {"symbols": ["Co", "Co", "Co", "Co", "Co", "Co", "Co", "Co", "Co", "Co", "Co", "Co", "Co", "Co", "Co", "Co", "Co", "Co", "Co", "Co", "Co", "Co", "Co", "Co", "Co", "Co", "Co", "Co", "Co", "Co", "Co", "Co", "Co", "Co", "Co", "Co", "Co", "Co", "Sb", "Co", "Co", "Co", "Co", "Co", "Co", "Co", "Co", "Co", "Co", "Co", "Co", "Co", "Co", "Co", "Co", "Co", "Co", "Co", "Co", "Co", "Co", "Co", "Co", "Co", "Co", "Co", "Co", "Co", "Co", "Co", "Co", "Co", "Co", "Co", "Co", "Co", "Co", "Co", "Co", "Co", "Co", "Co", "Co", "Co"], "cell": [[6.178, 2.140122, 0.0], [1.2356, 6.420366, 0.0], [1.2356, -3.56687, 24.167073]], "positions": [[3.060029, 3.11712, 21.19419], [8.080412, 4.610461, 19.228311], [3.055076, -1.17904, 21.140822], [1.773145, -1.813643, 19.198154], [4.252476, 0.974611, 21.169971], [3.042056, 0.243514, 19.157482], [5.530649, 3.085742, 21.164976], [4.305681, 2.415419, 19.204968], [5.506636, -1.185081, 21.166164], [5.533792, 4.443329, 19.161699], [6.723806, 0.948296, 21.169678], [5.405264, 0.236219, 19.196292], [7.972847, 3.100321, 21.14365], [6.787913, 2.392556, 19.128205], [0.536038, 0.21249, 0.971565], [7.966801, 4.513481, 23.13897], [1.780755, 2.365446, 0.973315], [1.78448, -1.904298, 23.170073], [2.995341, 4.490114, 0.979838], [3.009363, 0.226271, 23.156886], [4.229178, 6.644502, 0.991661], [4.263302, 2.363827, 23.170532], [4.249082, 2.339531, 0.968785], [4.24865, -1.910926, 23.159677], [5.482177, 4.502004, 0.982644], [5.486928, 0.226083, 23.16791], [6.720408, 6.646465, 0.970631], [6.72871, 2.377474, 23.175889], [0.541618, 0.061066, 5.061231], [5.475034, 1.643517, 3.017862], [1.796262, 2.323044, 5.020658], [0.574896, 1.591516, 2.903861], [2.950633, 4.36256, 4.961612], [1.726735, 3.776394, 3.002935], [2.858288, 0.291956, 5.000868], [3.005424, 5.886893, 2.987096], [4.206472, 2.251248, 5.02735], [3.005783, 1.652343, 2.982828], [5.486121, 4.512639, 5.00476], [4.202171, 3.751429, 2.88839], [6.740278, 6.683164, 5.09751], [5.46434, 5.972435, 2.899921], [1.414887, -1.577453, 15.127974], [6.247604, 0.381836, 17.104459], [4.931195, 3.96482, 15.137179], [3.516982, 3.679438, 17.148393], [7.204823, 2.999638, 15.107699], [5.737446, 2.823488, 17.0953], [3.318632, -0.00951, 15.125125], [1.908898, -0.261319, 17.089289], [6.864658, 5.482122, 15.12412], [4.196773, -1.053267, 17.086959], [2.969508, 2.416921, 15.152619], [7.636582, 4.274306, 17.060379], [5.26694, 1.485762, 15.159349], [3.845595, 1.28493, 17.151392], [2.65213, 4.89969, 11.149696], [6.176173, 0.406991, 13.119771], [4.94394, 3.97261, 11.156535], [3.522498, 3.758771, 13.109256], [7.238817, 3.062606, 11.162057], [5.816208, 2.843725, 13.110393], [3.360034, 0.005069, 11.146175], [1.943968, -0.214703, 13.10373], [6.901151, 5.505176, 11.163857], [5.467967, 5.290392, 13.109938], [3.009887, 2.440882, 11.162672], [1.585988, 2.229953, 13.126999], [5.296496, 1.52551, 11.155067], [3.884654, 1.319975, 13.113382], [2.626002, 4.996972, 7.139349], [7.420257, 6.841791, 9.120015], [4.891048, 3.941589, 7.300074], [3.514099, 3.807535, 9.152419], [1.147596, 0.980751, 7.132112], [5.873183, 2.861804, 9.134095], [4.723764, 6.424749, 7.186058], [1.982307, -0.179586, 9.123208], [6.929905, 5.505708, 7.189497], [5.503599, 5.312207, 9.168897], [3.015034, 2.498376, 7.097708], [1.624185, 2.256918, 9.134001], [5.335839, 1.58736, 7.132202], [3.900702, 1.365944, 9.109036]]}}, {"cell": "Σ7(0001) twist boundary with one Sb", "site": "in place of one Co, 0.0 Å from site 3, 12 neighbours at 2.49–2.61 Å and the next at 3.46", "energy_from_the_grain_eV": 0.139, "dft_version": "0.2.0", "k_mesh": [5, 5, 2], "energy_eV": -432412.507421945, "stress_GPa": [[-3.574, -0.0092, 0.0065], [-0.0092, -3.5531, -0.0114], [0.0065, -0.0114, -5.3291]], "total_site_moment_bohr_magnetons": 156.65, "start_made_by": "relaxation in the learned potential PET-OMat", "start_angstrom": {"symbols": ["Co", "Co", "Co", "Co", "Co", "Co", "Co", "Co", "Co", "Co", "Co", "Co", "Co", "Co", "Co", "Co", "Co", "Co", "Co", "Co", "Co", "Co", "Co", "Co", "Co", "Co", "Co", "Co", "Co", "Co", "Co", "Co", "Co", "Co", "Co", "Co", "Sb", "Co", "Co", "Co", "Co", "Co", "Co", "Co", "Co", "Co", "Co", "Co", "Co", "Co", "Co", "Co", "Co", "Co", "Co", "Co", "Co", "Co", "Co", "Co", "Co", "Co", "Co", "Co", "Co", "Co", "Co", "Co", "Co", "Co", "Co", "Co", "Co", "Co", "Co", "Co", "Co", "Co", "Co", "Co", "Co", "Co", "Co", "Co"], "cell": [[6.178, 2.140122, 0.0], [1.2356, 6.420366, 0.0], [1.2356, -3.56687, 24.167073]], "positions": [[3.116043, 3.238338, 21.161519], [8.108646, 4.735841, 19.201209], [3.112083, -1.064918, 21.130957], [1.848397, -1.739152, 19.159263], [4.304596, 1.084569, 21.161519], [3.071054, 0.335378, 19.159263], [5.57554, 3.190771, 21.161519], [4.33206, 2.50456, 19.201089], [5.56766, -1.06231, 21.160243], [5.611712, 4.538665, 19.201209], [6.793191, 1.065586, 21.130957], [5.453821, 0.379295, 19.201209], [8.033307, 3.232767, 21.130957], [6.841129, 2.497087, 19.159263], [0.624506, 0.377307, 0.959778], [8.042557, 4.6407, 23.171198], [1.848888, 2.501801, 0.95696], [1.8559, -1.770909, 23.174903], [3.085691, 4.637594, 0.959778], [3.094803, 0.357753, 23.174903], [4.343583, 6.77902, 0.959778], [4.33206, 2.50456, 23.189261], [4.33206, 2.50456, 0.948191], [4.326764, -1.776897, 23.171198], [5.571256, 4.656429, 0.95696], [5.569258, 0.36963, 23.171198], [6.811635, 6.775815, 0.95696], [6.809876, 2.506467, 23.174903], [0.658621, 0.2929, 4.944346], [5.587417, 1.758595, 2.926188], [1.754394, 2.476541, 5.070231], [0.620122, 1.791294, 3.03043], [3.141734, 4.709342, 4.944346], [1.863336, 3.926803, 3.03043], [3.017825, 0.371316, 4.944346], [3.09646, 6.07143, 2.949259], [4.33206, 2.50456, 5.046749], [3.058357, 1.79037, 2.926188], [5.596628, 4.750892, 5.070231], [4.350405, 3.964714, 2.926188], [6.880758, 6.70661, 5.070231], [5.570323, 6.075826, 3.03043], [1.35988, -1.677979, 15.124359], [6.208393, 0.234476, 17.084329], [4.872488, 3.840687, 15.15344], [3.462219, 3.588851, 17.125961], [7.138365, 2.889568, 15.124359], [5.706005, 2.715717, 17.125961], [3.262334, -0.118277, 15.124359], [1.86086, -0.348936, 17.084428], [6.80326, 5.358056, 15.12749], [4.124242, -1.155812, 17.084329], [2.904726, 2.304519, 15.15344], [7.605944, 4.15477, 17.084329], [5.218967, 1.368472, 15.15344], [3.827956, 1.20911, 17.125961], [2.56544, 4.747883, 11.156646], [6.099262, 0.265836, 13.115633], [4.859834, 3.829423, 11.166706], [3.449556, 3.621013, 13.106889], [7.158144, 2.912834, 11.156646], [5.740189, 2.710603, 13.106889], [3.272594, -0.147039, 11.156646], [1.86086, -0.348936, 13.098426], [6.80326, 5.358056, 11.173663], [5.387251, 5.154364, 13.115633], [2.920808, 2.299193, 11.166706], [1.509666, 2.09348, 13.115633], [5.215538, 1.385062, 11.166706], [3.806435, 1.182063, 13.106889], [2.484761, 4.763949, 7.143476], [7.319539, 6.680432, 9.136667], [4.857081, 3.849456, 7.226455], [3.442774, 3.642838, 9.133568], [1.034397, 0.83455, 7.143476], [5.762482, 2.705565, 9.133568], [4.53462, 6.195424, 7.143476], [1.86086, -0.348936, 9.117042], [6.80326, 5.358056, 7.159133], [5.399907, 5.143977, 9.136667], [2.904834, 2.286793, 7.226455], [1.512332, 2.109635, 9.136667], [5.234264, 1.377429, 7.226455], [3.790925, 1.165276, 9.133568]]}, "relaxed_by_dft_angstrom": {"symbols": ["Co", "Co", "Co", "Co", "Co", "Co", "Co", "Co", "Co", "Co", "Co", "Co", "Co", "Co", "Co", "Co", "Co", "Co", "Co", "Co", "Co", "Co", "Co", "Co", "Co", "Co", "Co", "Co", "Co", "Co", "Co", "Co", "Co", "Co", "Co", "Co", "Sb", "Co", "Co", "Co", "Co", "Co", "Co", "Co", "Co", "Co", "Co", "Co", "Co", "Co", "Co", "Co", "Co", "Co", "Co", "Co", "Co", "Co", "Co", "Co", "Co", "Co", "Co", "Co", "Co", "Co", "Co", "Co", "Co", "Co", "Co", "Co", "Co", "Co", "Co", "Co", "Co", "Co", "Co", "Co", "Co", "Co", "Co", "Co"], "cell": [[6.178, 2.140122, 0.0], [1.2356, 6.420366, 0.0], [1.2356, -3.56687, 24.167073]], "positions": [[3.114436, 3.235045, 21.179736], [8.109504, 4.743846, 19.199018], [3.111044, -1.064289, 21.142238], [1.846544, -1.736047, 19.158677], [4.308253, 1.084824, 21.179736], [3.06929, 0.332221, 19.158677], [5.573491, 3.19381, 21.179736], [4.33206, 2.50456, 19.199239], [5.56766, -1.06231, 21.181858], [5.618217, 4.53392, 19.199018], [6.794254, 1.06617, 21.142238], [5.446459, 0.376035, 19.199018], [8.033281, 3.231553, 21.142238], [6.844745, 2.497138, 19.158677], [0.629499, 0.380531, 0.98187], [8.04499, 4.637489, 23.161109], [1.843433, 2.502162, 0.974983], [1.853907, -1.770711, 23.153692], [3.080403, 4.640306, 0.98187], [3.095629, 0.355929, 23.153692], [4.343878, 6.773086, 0.98187], [4.33206, 2.50456, 23.175514], [4.33206, 2.50456, 0.968121], [4.322766, -1.777397, 23.161109], [5.574297, 4.660973, 0.974983], [5.570823, 0.373343, 23.161109], [6.81405, 6.77091, 0.974983], [6.811044, 2.508094, 23.153692], [0.644846, 0.261495, 4.990031], [5.5983, 1.755248, 2.885926], [1.730622, 2.465766, 5.073617], [0.608121, 1.786569, 3.018478], [3.175818, 4.713115, 4.990031], [1.873428, 3.918773, 3.018478], [2.997515, 0.398947, 4.990031], [3.09646, 6.07143, 2.956235], [4.33206, 2.50456, 5.005603], [3.050017, 1.782619, 2.885926], [5.599182, 4.776867, 5.073617], [4.347862, 3.975812, 2.885926], [6.901975, 6.691411, 5.073617], [5.572231, 6.088581, 3.018478], [1.35926, -1.678209, 15.12082], [6.210918, 0.232712, 17.085796], [4.871339, 3.839962, 15.152848], [3.463103, 3.588537, 17.130766], [7.138476, 2.89022, 15.12082], [5.705291, 2.71511, 17.130766], [3.262844, -0.118699, 15.12082], [1.86086, -0.348936, 17.089609], [6.80326, 5.358056, 15.127386], [4.124509, -1.152744, 17.085796], [2.905928, 2.303888, 15.152848], [7.603153, 4.153467, 17.085796], [5.218913, 1.369829, 15.152848], [3.827786, 1.210032, 17.130766], [2.56559, 4.746056, 11.153155], [6.099451, 0.266311, 13.119015], [4.860471, 3.825889, 11.157514], [3.449971, 3.620893, 13.108737], [7.156487, 2.913619, 11.153155], [5.739878, 2.710304, 13.108737], [3.274102, -0.145996, 11.153155], [1.86086, -0.348936, 13.100413], [6.80326, 5.358056, 11.172919], [5.386744, 5.15429, 13.119015], [2.923549, 2.301513, 11.157514], [1.509984, 2.093078, 13.119015], [5.212159, 1.386277, 11.157514], [3.806331, 1.182481, 13.108737], [2.481627, 4.769172, 7.157861], [7.318125, 6.683496, 9.140363], [4.853411, 3.846404, 7.187494], [3.443897, 3.636648, 9.122004], [1.040488, 0.834653, 7.157861], [5.756558, 2.707687, 9.122004], [4.531665, 6.190097, 7.157861], [1.86086, -0.348936, 9.115847], [6.80326, 5.358056, 7.178317], [5.397962, 5.141222, 9.140363], [2.909314, 2.285141, 7.187494], [1.515692, 2.109327, 9.140363], [5.233455, 1.382135, 7.187494], [3.795724, 1.169344, 9.122004]]}}], "run_times": ["r²SCAN lattice constants in the DFT code (2 atoms): 114 s on 16 vCPUs (AMD EPYC).", "r²SCAN equation of state in the DFT code (2 atoms): 35 s on 16 vCPUs (AMD EPYC).", "vibrations with the learned potential PET-OMat (96 atoms): 72 s on 16 vCPUs (AMD EPYC).", "search for sites, and vibrations, with the learned potential PET-OMat, 4 runs (80 to 96 atoms): 98 to 227 s each on 16 vCPUs (AMD EPYC).", "r²SCAN relaxation, 13 runs (80 to 96 atoms): 153 to 2,422 s each on 60 vCPUs (AMD EPYC).", "search for the boundary's structure with the learned potential PET-OMat, 3 runs (80 to 96 atoms): 78 to 117 s each on 16 vCPUs (Intel Xeon).", "r²SCAN relaxation (84 atoms): 2,105 s on 16 vCPUs (Intel Xeon)."]}